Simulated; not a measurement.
{"material": "V in Rh at 800 K", "family": "solutes at the grain boundaries of liners, plugs and other chip metals", "design": {"metal": "Rh", "solute": "V", "kelvin": 800}, "subject": "A solute's segregation to high-angle grain boundaries of a metal", "method": "The DFT code: r²SCAN with PAW at 420 eV and Gaussian smearing of 0.2 eV, extrapolated to none, with spin where the host is Co, and a starting spin on solutes that may keep one. One solute lies in a crystal of 96 to 128 atoms, or at one of three high-angle boundaries in a periodic bicrystal of 80 to 112. The learned potential PET-OMat (or PET-MAD, for Ti, and for O and F in Co, Mo and W) picks up to four sites at each, and DFT relaxes them. The boundaries' widths, the harmonic vibrations and the thermal expansion come from such a potential. White and Coghlan's isotherm combines the sites. Each energy is corrected, from DFT's stress, for the strain that the cell would release if the grain could swell or the boundary widen. The boundary's stiffness is the potential's.", "check_against_measurements": {"summary": "No usable free energy of one solute was found measured in any of these metals, so the checks are on others. On fourteen pairs in Cu, Ni, Al, Pt and Nb, the change between two solutes was 0.28 eV off, against 0.46 for predicting no change, and on ten in Fe it was 0.55 against 0.35, mostly since P and S were 1.1 and 0.7 eV too strong, with nearly every large change in the right direction. The measured values were about 0.6 of ours, so the error grows with the strength. Four pairs in hcp metals were checked, which is too few for a verdict. Ca and Y in Mg (−0.37 and −0.25 eV) were near the −0.32 and −0.27 that we derived from single boundaries' profiles (Mouhib 2024, whose own value from the peak is about −0.16, and Robson 2016). Co and Cr in Zr were too strong by 1.2 and 0.5 eV, against tracer diffusion's −0.07 and 0 (Corvalán Moya 2007), and the cause is unchecked. In an as-grown Ru film, which needn't be at equilibrium, one impurity that segregates in our calculation wasn't enriched at the boundaries (Wang and co-workers). Nothing checks the deepest site or the added volume, and the clean boundaries' energies, which the reports print, failed a check against hot metals, by threefold in W and Mo.", "properties": {"free energy of segregation to the boundaries": {"bar": "unchecked", "least_change_taken_as_resolved": "0.7 eV"}}, "failed": {"a clean boundary's energy": "an error in a change of 0.60 in the logarithm, against a bar of 0.30 and 0.50 for predicting no change"}}, "limits": "Three ordered boundaries stand for a polycrystal's. The sites fill independently, so solutes neither attract nor repel one another, beyond their own images 5 to 10 Å away. Whether the solute would dissolve or precipitate isn't tested. A site is set aside if the boundary rebuilds around it and stays so without the solute. In the small cell one grain can slide about 1 Å towards a solute. Such sites are kept, and their number is rough. A solute with no preference comes out near −0.05 eV, since the sites that are counted can make several monolayers. The boundaries in Ti, hcp Co and Au include twins or other boundaries of low energy, since some that are more general rebuild in the potential. r²SCAN in the DFT code gives hcp Co a fault of −75 mJ/m², against a measured 27 (Korner 1983), and magnetises Pd, which is held nonmagnetic here. The causes are unchecked. A solute with spin starts from one state in each cell, and no lower one is sought. In test cells of non-magnetic metals, of which only Cu's had a grain boundary, other starts lowered none by more than 0.13 eV, except Co in Au (0.7 eV). At the twist boundaries of Ti and hcp Co, the k-mesh lacks some of the cell's symmetry along its long axis, which the DFT code may warn of. The effect wasn't measured.", "values": [{"property": "volume that one dissolved atom adds", "value": -0.962, "unit": "Å³"}, {"property": "free energy of segregation to the boundaries", "value": -0.22, "unit": "eV"}, {"property": "segregation energy at the deepest site that was calculated", "value": -0.268, "unit": "eV"}], "free_energy_of_segregation_eV_by_kelvin": {"400": -0.195, "500": -0.199, "600": -0.205, "700": -0.212, "800": -0.22, "900": -0.229}, "report": "Rh is fcc here, with a = 3.800 Å and a bulk modulus of 282 GPa.\nIn the grain, V (in place of one Rh, 12 neighbours at 2.65 Å and the next at 3.80) changes the volume by -0.96 Å³, or -7% of one Rh atom's. The learned potential PET-OMat relaxed that cell, and r²SCAN relaxed it further.\nThe energy to move one V from the grain to each site, without vibrations, so that a negative one attracts it. The learned potential PET-OMat picked and first relaxed these sites, and r²SCAN in the DFT code relaxed them further wherever its forces asked for that. A site's number names a place in that clean boundary, and is the same for every solute in this metal. Its count can take in other sites that are nearly alike.\n  Σ5(210) tilt, clean 1.48 J/m² at 0 K:\n    -0.27 eV, counted as 6.2 sites/nm² (in place of one Rh, 0.0 Å from site 1, with like sites only 2.37 Å apart, 10 neighbours at 2.27–2.84 Å and the next at 3.61)\n    -0.19 eV, counted as 6.2 sites/nm² (in place of one Rh, 0.0 Å from site 1, with like sites only 2.37 Å apart, 10 neighbours at 2.26–2.83 Å and the next at 3.59)\n    -0.12 eV, counted as 6.2 sites/nm² (in place of one Rh, 0.1 Å from site 4, 12 neighbours at 2.50–2.73 Å and the next at 3.67)\n  Σ9(221) tilt, clean 1.19 J/m² at 0 K:\n    -0.16 eV, counted as 9.2 sites/nm² (in place of one Rh, 0.0 Å from site 6, with like sites only 2.68 Å apart, 12 neighbours at 2.61–2.72 Å and the next at 3.76)\n    -0.04 eV, counted as 9.2 sites/nm² (in place of one Rh, 0.0 Å from site 5, with like sites only 2.69 Å apart, 12 neighbours at 2.60–2.70 Å and the next at 3.75)\n    -0.02 eV, counted as 9.2 sites/nm² (in place of one Rh, 0.0 Å from site 1, with like sites only 2.69 Å apart, 10 neighbours at 2.35–2.67 Å and the next at 3.66)\n  Σ5(100) twist, clean 1.22 J/m² at 0 K:\n    -0.17 eV, counted as 22.2 sites/nm² (in place of one Rh, 0.1 Å from site 3, with like sites only 2.67 Å apart, 12 neighbours at 2.56–2.73 Å and the next at 3.76)\n    -0.03 eV, counted as 22.2 sites/nm² (in place of one Rh, 0.1 Å from site 1, with like sites only 2.46 Å apart, 10 neighbours at 2.34–2.80 Å and the next at 3.52)\n    +0.17 eV, counted as 2.8 sites/nm² (in place of one Rh, 0.0 Å from site 4, 12 neighbours at 2.64–2.65 Å and the next at 3.78)\nTo the three boundaries together, at 800 K and a quarter of a monolayer, the free energy of segregation is -0.22 eV. It would be -0.19 without the vibrations and thermal expansion, which are the learned potential's, on the structures that it relaxed.", "cells": [{"cell": "clean grain", "k_mesh": [6, 6, 6], "energy_eV": -692849.3279165209, "stress_GPa": [[-0.2297, 0.0, -0.0], [0.0, -0.2297, 0.0], [-0.0, 0.0, -0.2297]], "total_site_moment_bohr_magnetons": 0.0, "start_made_by": "the ideal lattice", "start_angstrom": {"symbols": ["Rh", "Rh", "Rh", "Rh", "Rh", "Rh", "Rh", "Rh", "Rh", "Rh", "Rh", "Rh", "Rh", "Rh", "Rh", "Rh", "Rh", "Rh", "Rh", "Rh", "Rh", "Rh", "Rh", "Rh", "Rh", "Rh", "Rh", "Rh", "Rh", "Rh", "Rh", "Rh", "Rh", "Rh", "Rh", "Rh", "Rh", "Rh", "Rh", "Rh", "Rh", "Rh", "Rh", "Rh", "Rh", "Rh", "Rh", "Rh", "Rh", "Rh", "Rh", "Rh", "Rh", "Rh", "Rh", "Rh", "Rh", "Rh", "Rh", "Rh", "Rh", "Rh", "Rh", "Rh", "Rh", "Rh", "Rh", "Rh", "Rh", "Rh", "Rh", "Rh", "Rh", "Rh", "Rh", "Rh", "Rh", "Rh", "Rh", "Rh", "Rh", "Rh", "Rh", "Rh", "Rh", "Rh", "Rh", "Rh", "Rh", "Rh", "Rh", "Rh", "Rh", "Rh", "Rh", "Rh", "Rh", "Rh", "Rh", "Rh", "Rh", "Rh", "Rh", "Rh", "Rh", "Rh", "Rh", "Rh"], "cell": [[11.3991, 0.0, 0.0], [0.0, 11.3991, 0.0], [0.0, 0.0, 11.3991]], "positions": [[0.0, 0.0, 0.0], [0.0, 1.89985, 1.89985], [1.89985, 0.0, 1.89985], [1.89985, 1.89985, 0.0], [0.0, 0.0, 3.7997], [0.0, 1.89985, 5.69955], [1.89985, 0.0, 5.69955], [1.89985, 1.89985, 3.7997], [0.0, 0.0, 7.5994], [0.0, 1.89985, 9.49925], [1.89985, 0.0, 9.49925], [1.89985, 1.89985, 7.5994], [0.0, 3.7997, 0.0], [0.0, 5.69955, 1.89985], [1.89985, 3.7997, 1.89985], [1.89985, 5.69955, 0.0], [0.0, 3.7997, 3.7997], [0.0, 5.69955, 5.69955], [1.89985, 3.7997, 5.69955], [1.89985, 5.69955, 3.7997], [0.0, 3.7997, 7.5994], [0.0, 5.69955, 9.49925], [1.89985, 3.7997, 9.49925], [1.89985, 5.69955, 7.5994], [0.0, 7.5994, 0.0], [0.0, 9.49925, 1.89985], [1.89985, 7.5994, 1.89985], [1.89985, 9.49925, 0.0], [0.0, 7.5994, 3.7997], [0.0, 9.49925, 5.69955], [1.89985, 7.5994, 5.69955], [1.89985, 9.49925, 3.7997], [0.0, 7.5994, 7.5994], [0.0, 9.49925, 9.49925], [1.89985, 7.5994, 9.49925], [1.89985, 9.49925, 7.5994], [3.7997, 0.0, 0.0], [3.7997, 1.89985, 1.89985], [5.69955, 0.0, 1.89985], [5.69955, 1.89985, 0.0], [3.7997, 0.0, 3.7997], [3.7997, 1.89985, 5.69955], [5.69955, 0.0, 5.69955], [5.69955, 1.89985, 3.7997], [3.7997, 0.0, 7.5994], [3.7997, 1.89985, 9.49925], [5.69955, 0.0, 9.49925], [5.69955, 1.89985, 7.5994], [3.7997, 3.7997, 0.0], [3.7997, 5.69955, 1.89985], [5.69955, 3.7997, 1.89985], [5.69955, 5.69955, 0.0], [3.7997, 3.7997, 3.7997], [3.7997, 5.69955, 5.69955], [5.69955, 3.7997, 5.69955], [5.69955, 5.69955, 3.7997], [3.7997, 3.7997, 7.5994], [3.7997, 5.69955, 9.49925], [5.69955, 3.7997, 9.49925], [5.69955, 5.69955, 7.5994], [3.7997, 7.5994, 0.0], [3.7997, 9.49925, 1.89985], [5.69955, 7.5994, 1.89985], [5.69955, 9.49925, 0.0], [3.7997, 7.5994, 3.7997], [3.7997, 9.49925, 5.69955], [5.69955, 7.5994, 5.69955], [5.69955, 9.49925, 3.7997], [3.7997, 7.5994, 7.5994], [3.7997, 9.49925, 9.49925], [5.69955, 7.5994, 9.49925], [5.69955, 9.49925, 7.5994], [7.5994, 0.0, 0.0], [7.5994, 1.89985, 1.89985], [9.49925, 0.0, 1.89985], [9.49925, 1.89985, 0.0], [7.5994, 0.0, 3.7997], [7.5994, 1.89985, 5.69955], [9.49925, 0.0, 5.69955], [9.49925, 1.89985, 3.7997], [7.5994, 0.0, 7.5994], [7.5994, 1.89985, 9.49925], [9.49925, 0.0, 9.49925], [9.49925, 1.89985, 7.5994], [7.5994, 3.7997, 0.0], [7.5994, 5.69955, 1.89985], [9.49925, 3.7997, 1.89985], [9.49925, 5.69955, 0.0], [7.5994, 3.7997, 3.7997], [7.5994, 5.69955, 5.69955], [9.49925, 3.7997, 5.69955], [9.49925, 5.69955, 3.7997], [7.5994, 3.7997, 7.5994], [7.5994, 5.69955, 9.49925], [9.49925, 3.7997, 9.49925], [9.49925, 5.69955, 7.5994], [7.5994, 7.5994, 0.0], [7.5994, 9.49925, 1.89985], [9.49925, 7.5994, 1.89985], [9.49925, 9.49925, 0.0], [7.5994, 7.5994, 3.7997], [7.5994, 9.49925, 5.69955], [9.49925, 7.5994, 5.69955], [9.49925, 9.49925, 3.7997], [7.5994, 7.5994, 7.5994], [7.5994, 9.49925, 9.49925], [9.49925, 7.5994, 9.49925], [9.49925, 9.49925, 7.5994]]}, "relaxed_by_dft_angstrom": {"symbols": ["Rh", "Rh", "Rh", "Rh", "Rh", "Rh", "Rh", "Rh", "Rh", "Rh", "Rh", "Rh", "Rh", "Rh", "Rh", "Rh", "Rh", "Rh", "Rh", "Rh", "Rh", "Rh", "Rh", "Rh", "Rh", "Rh", "Rh", "Rh", "Rh", "Rh", "Rh", "Rh", "Rh", "Rh", "Rh", "Rh", "Rh", "Rh", "Rh", "Rh", "Rh", "Rh", "Rh", "Rh", "Rh", "Rh", "Rh", "Rh", "Rh", "Rh", "Rh", "Rh", "Rh", "Rh", "Rh", "Rh", "Rh", "Rh", "Rh", "Rh", "Rh", "Rh", "Rh", "Rh", "Rh", "Rh", "Rh", "Rh", "Rh", "Rh", "Rh", "Rh", "Rh", "Rh", "Rh", "Rh", "Rh", "Rh", "Rh", "Rh", "Rh", "Rh", "Rh", "Rh", "Rh", "Rh", "Rh", "Rh", "Rh", "Rh", "Rh", "Rh", "Rh", "Rh", "Rh", "Rh", "Rh", "Rh", "Rh", "Rh", "Rh", "Rh", "Rh", "Rh", "Rh", "Rh", "Rh", "Rh"], "cell": [[11.3991, 0.0, 0.0], [0.0, 11.3991, 0.0], [0.0, 0.0, 11.3991]], "positions": [[-0.0, -0.0, -0.0], [-0.0, 1.89985, 1.89985], [1.89985, -0.0, 1.89985], [1.89985, 1.89985, -0.0], [-0.0, -0.0, 3.7997], [-0.0, 1.89985, 5.69955], [1.89985, -0.0, 5.69955], [1.89985, 1.89985, 3.7997], [-0.0, -0.0, 7.5994], [-0.0, 1.89985, 9.49925], [1.89985, -0.0, 9.49925], [1.89985, 1.89985, 7.5994], [-0.0, 3.7997, -0.0], [-0.0, 5.69955, 1.89985], [1.89985, 3.7997, 1.89985], [1.89985, 5.69955, -0.0], [-0.0, 3.7997, 3.7997], [-0.0, 5.69955, 5.69955], [1.89985, 3.7997, 5.69955], [1.89985, 5.69955, 3.7997], [-0.0, 3.7997, 7.5994], [-0.0, 5.69955, 9.49925], [1.89985, 3.7997, 9.49925], [1.89985, 5.69955, 7.5994], [-0.0, 7.5994, -0.0], [-0.0, 9.49925, 1.89985], [1.89985, 7.5994, 1.89985], [1.89985, 9.49925, -0.0], [-0.0, 7.5994, 3.7997], [-0.0, 9.49925, 5.69955], [1.89985, 7.5994, 5.69955], [1.89985, 9.49925, 3.7997], [-0.0, 7.5994, 7.5994], [-0.0, 9.49925, 9.49925], [1.89985, 7.5994, 9.49925], [1.89985, 9.49925, 7.5994], [3.7997, -0.0, -0.0], [3.7997, 1.89985, 1.89985], [5.69955, -0.0, 1.89985], [5.69955, 1.89985, -0.0], [3.7997, -0.0, 3.7997], [3.7997, 1.89985, 5.69955], [5.69955, -0.0, 5.69955], [5.69955, 1.89985, 3.7997], [3.7997, -0.0, 7.5994], [3.7997, 1.89985, 9.49925], [5.69955, -0.0, 9.49925], [5.69955, 1.89985, 7.5994], [3.7997, 3.7997, -0.0], [3.7997, 5.69955, 1.89985], [5.69955, 3.7997, 1.89985], [5.69955, 5.69955, -0.0], [3.7997, 3.7997, 3.7997], [3.7997, 5.69955, 5.69955], [5.69955, 3.7997, 5.69955], [5.69955, 5.69955, 3.7997], [3.7997, 3.7997, 7.5994], [3.7997, 5.69955, 9.49925], [5.69955, 3.7997, 9.49925], [5.69955, 5.69955, 7.5994], [3.7997, 7.5994, -0.0], [3.7997, 9.49925, 1.89985], [5.69955, 7.5994, 1.89985], [5.69955, 9.49925, -0.0], [3.7997, 7.5994, 3.7997], [3.7997, 9.49925, 5.69955], [5.69955, 7.5994, 5.69955], [5.69955, 9.49925, 3.7997], [3.7997, 7.5994, 7.5994], [3.7997, 9.49925, 9.49925], [5.69955, 7.5994, 9.49925], [5.69955, 9.49925, 7.5994], [7.5994, -0.0, -0.0], [7.5994, 1.89985, 1.89985], [9.49925, -0.0, 1.89985], [9.49925, 1.89985, -0.0], [7.5994, -0.0, 3.7997], [7.5994, 1.89985, 5.69955], [9.49925, -0.0, 5.69955], [9.49925, 1.89985, 3.7997], [7.5994, -0.0, 7.5994], [7.5994, 1.89985, 9.49925], [9.49925, -0.0, 9.49925], [9.49925, 1.89985, 7.5994], [7.5994, 3.7997, -0.0], [7.5994, 5.69955, 1.89985], [9.49925, 3.7997, 1.89985], [9.49925, 5.69955, -0.0], [7.5994, 3.7997, 3.7997], [7.5994, 5.69955, 5.69955], [9.49925, 3.7997, 5.69955], [9.49925, 5.69955, 3.7997], [7.5994, 3.7997, 7.5994], [7.5994, 5.69955, 9.49925], [9.49925, 3.7997, 9.49925], [9.49925, 5.69955, 7.5994], [7.5994, 7.5994, -0.0], [7.5994, 9.49925, 1.89985], [9.49925, 7.5994, 1.89985], [9.49925, 9.49925, -0.0], [7.5994, 7.5994, 3.7997], [7.5994, 9.49925, 5.69955], [9.49925, 7.5994, 5.69955], [9.49925, 9.49925, 3.7997], [7.5994, 7.5994, 7.5994], [7.5994, 9.49925, 9.49925], [9.49925, 7.5994, 9.49925], [9.49925, 9.49925, 7.5994]]}}, {"cell": "grain with one V", "site": "in place of one Rh, 12 neighbours at 2.65 Å and the next at 3.80", "energy_from_the_grain_eV": 0.0, "dft_version": "0.2.0", "k_mesh": [6, 6, 6], "energy_eV": -689352.8140470107, "stress_GPa": [[-0.0465, 0.0, -0.0], [0.0, -0.0465, -0.0], [-0.0, -0.0, -0.0465]], "total_site_moment_bohr_magnetons": 0.0, "start_made_by": "relaxation in the learned potential PET-OMat", "start_angstrom": {"symbols": ["V", "Rh", "Rh", "Rh", "Rh", "Rh", "Rh", "Rh", "Rh", "Rh", "Rh", "Rh", "Rh", "Rh", "Rh", "Rh", "Rh", "Rh", "Rh", "Rh", "Rh", "Rh", "Rh", "Rh", "Rh", "Rh", "Rh", "Rh", "Rh", "Rh", "Rh", "Rh", "Rh", "Rh", "Rh", "Rh", "Rh", "Rh", "Rh", "Rh", "Rh", "Rh", "Rh", "Rh", "Rh", "Rh", "Rh", "Rh", "Rh", "Rh", "Rh", "Rh", "Rh", "Rh", "Rh", "Rh", "Rh", "Rh", "Rh", "Rh", "Rh", "Rh", "Rh", "Rh", "Rh", "Rh", "Rh", "Rh", "Rh", "Rh", "Rh", "Rh", "Rh", "Rh", "Rh", "Rh", "Rh", "Rh", "Rh", "Rh", "Rh", "Rh", "Rh", "Rh", "Rh", "Rh", "Rh", "Rh", "Rh", "Rh", "Rh", "Rh", "Rh", "Rh", "Rh", "Rh", "Rh", "Rh", "Rh", "Rh", "Rh", "Rh", "Rh", "Rh", "Rh", "Rh", "Rh", "Rh"], "cell": [[11.3991, 0.0, 0.0], [0.0, 11.3991, 0.0], [0.0, 0.0, 11.3991]], "positions": [[0.001142, 0.002503, 0.005775], [0.001142, 1.879012, 1.882284], [1.87765, 0.002503, 1.882284], [1.87765, 1.879012, 0.005775], [0.001142, 0.002503, 3.806533], [0.001142, 1.902164, 5.705325], [1.900803, 0.002503, 5.705325], [1.89965, 1.901011, 3.80089], [0.001142, 0.002503, 7.604117], [0.001142, 1.879012, 9.528366], [1.87765, 0.002503, 9.528366], [1.89965, 1.901011, 7.60976], [0.001142, 3.803261, 0.005775], [0.001142, 5.702053, 1.905436], [1.89965, 3.797618, 1.904283], [1.900803, 5.702053, 0.005775], [0.001142, 3.81583, 3.819102], [0.001142, 5.702053, 5.705325], [1.905009, 3.800716, 5.705325], [1.905009, 5.702053, 3.803988], [0.001142, 3.81583, 7.591549], [0.001142, 5.702053, 9.505214], [1.89965, 3.797618, 9.506367], [1.905009, 5.702053, 7.606662], [0.001142, 7.600845, 0.005775], [0.001142, 9.525094, 1.882284], [1.89965, 7.606488, 1.904283], [1.87765, 9.525094, 0.005775], [0.001142, 7.588277, 3.819102], [0.001142, 9.501942, 5.705325], [1.905009, 7.60339, 5.705325], [1.89965, 9.503095, 3.80089], [0.001142, 7.588277, 7.591549], [0.001142, 9.525094, 9.528366], [1.89965, 7.606488, 9.506367], [1.89965, 9.503095, 7.60976], [3.8019, 0.002503, 0.005775], [3.796257, 1.901011, 1.904283], [5.700692, 0.002503, 1.905436], [5.700692, 1.902164, 0.005775], [3.814468, 0.002503, 3.819102], [3.799355, 1.906371, 5.705325], [5.700692, 0.002503, 5.705325], [5.700692, 1.906371, 3.803988], [3.814468, 0.002503, 7.591549], [3.796257, 1.901011, 9.506367], [5.700692, 0.002503, 9.505214], [5.700692, 1.906371, 7.606662], [3.814468, 3.81583, 0.005775], [3.799355, 5.702053, 1.909643], [5.700692, 3.800716, 1.909643], [5.700692, 5.702053, 0.005775], [3.798658, 3.800019, 3.803291], [3.802571, 5.702053, 5.705325], [5.700692, 3.803933, 5.705325], [5.700692, 5.702053, 3.807205], [3.798658, 3.800019, 7.607359], [3.799355, 5.702053, 9.501007], [5.700692, 3.800716, 9.501007], [5.700692, 5.702053, 7.603445], [3.814468, 7.588277, 0.005775], [3.796257, 9.503095, 1.904283], [5.700692, 7.60339, 1.909643], [5.700692, 9.501942, 0.005775], [3.798658, 7.604087, 3.803291], [3.799355, 9.497735, 5.705325], [5.700692, 7.600173, 5.705325], [5.700692, 9.497735, 3.803988], [3.798658, 7.604087, 7.607359], [3.796257, 9.503095, 9.506367], [5.700692, 7.60339, 9.501007], [5.700692, 9.497735, 7.606662], [7.599484, 0.002503, 0.005775], [7.605126, 1.901011, 1.904283], [9.523733, 0.002503, 1.882284], [9.523733, 1.879012, 0.005775], [7.586915, 0.002503, 3.819102], [7.602029, 1.906371, 5.705325], [9.500581, 0.002503, 5.705325], [9.501733, 1.901011, 3.80089], [7.586915, 0.002503, 7.591549], [7.605126, 1.901011, 9.506367], [9.523733, 0.002503, 9.528366], [9.501733, 1.901011, 7.60976], [7.586915, 3.81583, 0.005775], [7.602029, 5.702053, 1.909643], [9.501733, 3.797618, 1.904283], [9.500581, 5.702053, 0.005775], [7.602725, 3.800019, 3.803291], [7.598812, 5.702053, 5.705325], [9.496374, 3.800716, 5.705325], [9.496374, 5.702053, 3.803988], [7.602725, 3.800019, 7.607359], [7.602029, 5.702053, 9.501007], [9.501733, 3.797618, 9.506367], [9.496374, 5.702053, 7.606662], [7.586915, 7.588277, 0.005775], [7.605126, 9.503095, 1.904283], [9.501733, 7.606488, 1.904283], [9.523733, 9.525094, 0.005775], [7.602725, 7.604087, 3.803291], [7.602029, 9.497735, 5.705325], [9.496374, 7.60339, 5.705325], [9.501733, 9.503095, 3.80089], [7.602725, 7.604087, 7.607359], [7.605126, 9.503095, 9.506367], [9.501733, 7.606488, 9.506367], [9.501733, 9.503095, 7.60976]]}, "relaxed_by_dft_angstrom": {"symbols": ["V", "Rh", "Rh", "Rh", "Rh", "Rh", "Rh", "Rh", "Rh", "Rh", "Rh", "Rh", "Rh", "Rh", "Rh", "Rh", "Rh", "Rh", "Rh", "Rh", "Rh", "Rh", "Rh", "Rh", "Rh", "Rh", "Rh", "Rh", "Rh", "Rh", "Rh", "Rh", "Rh", "Rh", "Rh", "Rh", "Rh", "Rh", "Rh", "Rh", "Rh", "Rh", "Rh", "Rh", "Rh", "Rh", "Rh", "Rh", "Rh", "Rh", "Rh", "Rh", "Rh", "Rh", "Rh", "Rh", "Rh", "Rh", "Rh", "Rh", "Rh", "Rh", "Rh", "Rh", "Rh", "Rh", "Rh", "Rh", "Rh", "Rh", "Rh", "Rh", "Rh", "Rh", "Rh", "Rh", "Rh", "Rh", "Rh", "Rh", "Rh", "Rh", "Rh", "Rh", "Rh", "Rh", "Rh", "Rh", "Rh", "Rh", "Rh", "Rh", "Rh", "Rh", "Rh", "Rh", "Rh", "Rh", "Rh", "Rh", "Rh", "Rh", "Rh", "Rh", "Rh", "Rh", "Rh", "Rh"], "cell": [[11.3991, 0.0, 0.0], [0.0, 11.3991, 0.0], [0.0, 0.0, 11.3991]], "positions": [[0.001142, 0.002503, 0.005775], [0.001142, 1.878311, 1.881583], [1.876949, 0.002503, 1.881583], [1.876949, 1.878311, 0.005775], [0.001142, 0.002503, 3.801502], [0.001142, 1.900599, 5.705325], [1.899238, 0.002503, 5.705325], [1.899317, 1.900678, 3.799863], [0.001142, 0.002503, 7.609148], [0.001142, 1.878311, 9.529067], [1.876949, 0.002503, 9.529067], [1.899317, 1.900678, 7.610787], [0.001142, 3.79823, 0.005775], [0.001142, 5.702053, 1.903871], [1.899317, 3.796591, 1.90395], [1.899238, 5.702053, 0.005775], [0.001142, 3.816488, 3.81976], [0.001142, 5.702053, 5.705325], [1.904154, 3.800403, 5.705325], [1.904154, 5.702053, 3.803675], [0.001142, 3.816488, 7.59089], [0.001142, 5.702053, 9.506779], [1.899317, 3.796591, 9.5067], [1.904154, 5.702053, 7.606975], [0.001142, 7.605876, 0.005775], [0.001142, 9.525795, 1.881583], [1.899317, 7.607515, 1.90395], [1.876949, 9.525795, 0.005775], [0.001142, 7.587618, 3.81976], [0.001142, 9.503507, 5.705325], [1.904154, 7.603703, 5.705325], [1.899317, 9.503428, 3.799863], [0.001142, 7.587618, 7.59089], [0.001142, 9.525795, 9.529067], [1.899317, 7.607515, 9.5067], [1.899317, 9.503428, 7.610787], [3.796869, 0.002503, 0.005775], [3.79523, 1.900678, 1.90395], [5.700692, 0.002503, 1.903871], [5.700692, 1.900599, 0.005775], [3.815127, 0.002503, 3.81976], [3.799041, 1.905516, 5.705325], [5.700692, 0.002503, 5.705325], [5.700692, 1.905516, 3.803675], [3.815127, 0.002503, 7.59089], [3.79523, 1.900678, 9.5067], [5.700692, 0.002503, 9.506779], [5.700692, 1.905516, 7.606975], [3.815127, 3.816488, 0.005775], [3.799041, 5.702053, 1.908788], [5.700692, 3.800403, 1.908788], [5.700692, 5.702053, 0.005775], [3.798154, 3.799515, 3.802787], [3.80232, 5.702053, 5.705325], [5.700692, 3.803682, 5.705325], [5.700692, 5.702053, 3.806954], [3.798154, 3.799515, 7.607863], [3.799041, 5.702053, 9.501862], [5.700692, 3.800403, 9.501862], [5.700692, 5.702053, 7.603697], [3.815127, 7.587618, 0.005775], [3.79523, 9.503428, 1.90395], [5.700692, 7.603703, 1.908788], [5.700692, 9.503507, 0.005775], [3.798154, 7.604591, 3.802787], [3.799041, 9.49859, 5.705325], [5.700692, 7.600425, 5.705325], [5.700692, 9.49859, 3.803675], [3.798154, 7.604591, 7.607863], [3.79523, 9.503428, 9.5067], [5.700692, 7.603703, 9.501862], [5.700692, 9.49859, 7.606975], [7.604514, 0.002503, 0.005775], [7.606154, 1.900678, 1.90395], [9.524434, 0.002503, 1.881583], [9.524434, 1.878311, 0.005775], [7.586257, 0.002503, 3.81976], [7.602342, 1.905516, 5.705325], [9.502146, 0.002503, 5.705325], [9.502067, 1.900678, 3.799863], [7.586257, 0.002503, 7.59089], [7.606154, 1.900678, 9.5067], [9.524434, 0.002503, 9.529067], [9.502067, 1.900678, 7.610787], [7.586257, 3.816488, 0.005775], [7.602342, 5.702053, 1.908788], [9.502067, 3.796591, 1.90395], [9.502146, 5.702053, 0.005775], [7.60323, 3.799515, 3.802787], [7.599063, 5.702053, 5.705325], [9.497229, 3.800403, 5.705325], [9.497229, 5.702053, 3.803675], [7.60323, 3.799515, 7.607863], [7.602342, 5.702053, 9.501862], [9.502067, 3.796591, 9.5067], [9.497229, 5.702053, 7.606975], [7.586257, 7.587618, 0.005775], [7.606154, 9.503428, 1.90395], [9.502067, 7.607515, 1.90395], [9.524434, 9.525795, 0.005775], [7.60323, 7.604591, 3.802787], [7.602342, 9.49859, 5.705325], [9.497229, 7.603703, 5.705325], [9.502067, 9.503428, 3.799863], [7.60323, 7.604591, 7.607863], [7.606154, 9.503428, 9.5067], [9.502067, 7.607515, 9.5067], [9.502067, 9.503428, 7.610787]]}}, {"cell": "clean Σ5(210) tilt boundary", "k_mesh": [4, 4, 2], "energy_eV": -564531.9694971903, "stress_GPa": [[2.7026, -0.0021, 0.0071], [-0.0021, 3.1722, 0.1587], [0.0071, 0.1587, -0.5658]], "total_site_moment_bohr_magnetons": 0.0, "start_made_by": "relaxation in the learned potential PET-OMat", "start_angstrom": {"symbols": ["Rh", "Rh", "Rh", "Rh", "Rh", "Rh", "Rh", "Rh", "Rh", "Rh", "Rh", "Rh", "Rh", "Rh", "Rh", "Rh", "Rh", "Rh", "Rh", "Rh", "Rh", "Rh", "Rh", "Rh", "Rh", "Rh", "Rh", "Rh", "Rh", "Rh", "Rh", "Rh", "Rh", "Rh", "Rh", "Rh", "Rh", "Rh", "Rh", "Rh", "Rh", "Rh", "Rh", "Rh", "Rh", "Rh", "Rh", "Rh", "Rh", "Rh", "Rh", "Rh", "Rh", "Rh", "Rh", "Rh", "Rh", "Rh", "Rh", "Rh", "Rh", "Rh", "Rh", "Rh", "Rh", "Rh", "Rh", "Rh", "Rh", "Rh", "Rh", "Rh", "Rh", "Rh", "Rh", "Rh", "Rh", "Rh", "Rh", "Rh", "Rh", "Rh", "Rh", "Rh", "Rh", "Rh", "Rh", "Rh"], "cell": [[7.5994, 0.0, 0.0], [0.0, 8.496387, -0.0], [1.89985, 0.849639, 19.427952]], "positions": [[7.596911, 0.836506, 15.005157], [1.896369, 2.531126, 16.192965], [7.596736, 4.255372, 16.850908], [7.596202, 1.684321, 17.705224], [1.896916, 3.423591, 18.623136], [9.496201, 0.852896, 19.439225], [1.896686, 1.680757, 0.827361], [3.796801, 3.420027, 1.745274], [3.796267, 0.848975, 2.59959], [1.897233, 2.573221, 3.257532], [1.896242, 8.516035, 4.44534], [1.897138, 2.530826, 13.818688], [3.796963, 4.25387, 13.189652], [7.596602, 1.695828, 12.287103], [1.897002, 3.428411, 11.379844], [1.896753, 0.853775, 10.612865], [7.596351, 2.552174, 9.725249], [1.896849, 4.250572, 8.837632], [1.896601, 1.675936, 8.070653], [3.7964, 3.408519, 7.163394], [7.59604, 0.850477, 6.260846], [1.896464, 2.573521, 5.631809], [1.897361, 5.0847, 15.005157], [3.796219, 6.77932, 16.192965], [1.897186, 8.503566, 16.850908], [1.896652, 5.932514, 17.705224], [3.796766, 7.671784, 18.623136], [3.796651, 5.10109, 19.439225], [3.796536, 5.928951, 0.827361], [5.696651, 7.668221, 1.745274], [5.696117, 5.097169, 2.59959], [3.797083, 6.821415, 3.257532], [3.796092, 4.267841, 4.44534], [3.796988, 6.77902, 13.818688], [5.696813, 8.502064, 13.189652], [1.897052, 5.944022, 12.287103], [3.796852, 7.676605, 11.379844], [3.796603, 5.101969, 10.612865], [1.896801, 6.800368, 9.725249], [3.796699, 8.498766, 8.837632], [3.796451, 5.92413, 8.070653], [5.69625, 7.656713, 7.163394], [1.89649, 5.098671, 6.260846], [3.796314, 6.821715, 5.631809], [3.797211, 0.836506, 15.005157], [5.696069, 2.531126, 16.192965], [3.797036, 4.255372, 16.850908], [3.796502, 1.684321, 17.705224], [5.696616, 3.423591, 18.623136], [5.696501, 0.852896, 19.439225], [5.696386, 1.680757, 0.827361], [7.596501, 3.420027, 1.745274], [7.595967, 0.848975, 2.59959], [5.696933, 2.573221, 3.257532], [5.695942, 8.516035, 4.44534], [5.696838, 2.530826, 13.818688], [7.596663, 4.25387, 13.189652], [3.796902, 1.695828, 12.287103], [5.696702, 3.428411, 11.379844], [5.696453, 0.853775, 10.612865], [3.796651, 2.552174, 9.725249], [5.696549, 4.250572, 8.837632], [5.696301, 1.675936, 8.070653], [7.5961, 3.408519, 7.163394], [3.79634, 0.850477, 6.260846], [5.696164, 2.573521, 5.631809], [5.697061, 5.0847, 15.005157], [7.595919, 6.77932, 16.192965], [5.696886, 8.503566, 16.850908], [5.696352, 5.932514, 17.705224], [7.596466, 7.671784, 18.623136], [7.596351, 5.10109, 19.439225], [7.596236, 5.928951, 0.827361], [1.896951, 7.668221, 1.745274], [1.896417, 5.097169, 2.59959], [7.596783, 6.821415, 3.257532], [7.595792, 4.267841, 4.44534], [7.596688, 6.77902, 13.818688], [1.897113, 8.502064, 13.189652], [5.696752, 5.944022, 12.287103], [7.596552, 7.676605, 11.379844], [7.596303, 5.101969, 10.612865], [5.696501, 6.800368, 9.725249], [7.596399, 8.498766, 8.837632], [7.596151, 5.92413, 8.070653], [1.89655, 7.656713, 7.163394], [5.69619, 5.098671, 6.260846], [7.596014, 6.821715, 5.631809]]}, "relaxed_by_dft_angstrom": {"symbols": ["Rh", "Rh", "Rh", "Rh", "Rh", "Rh", "Rh", "Rh", "Rh", "Rh", "Rh", "Rh", "Rh", "Rh", "Rh", "Rh", "Rh", "Rh", "Rh", "Rh", "Rh", "Rh", "Rh", "Rh", "Rh", "Rh", "Rh", "Rh", "Rh", "Rh", "Rh", "Rh", "Rh", "Rh", "Rh", "Rh", "Rh", "Rh", "Rh", "Rh", "Rh", "Rh", "Rh", "Rh", "Rh", "Rh", "Rh", "Rh", "Rh", "Rh", "Rh", "Rh", "Rh", "Rh", "Rh", "Rh", "Rh", "Rh", "Rh", "Rh", "Rh", "Rh", "Rh", "Rh", "Rh", "Rh", "Rh", "Rh", "Rh", "Rh", "Rh", "Rh", "Rh", "Rh", "Rh", "Rh", "Rh", "Rh", "Rh", "Rh", "Rh", "Rh", "Rh", "Rh", "Rh", "Rh", "Rh", "Rh"], "cell": [[7.5994, 0.0, 0.0], [0.0, 8.496387, 0.0], [1.89985, 0.849639, 19.427952]], "positions": [[7.595962, 0.841296, 15.005958], [1.896758, 2.525566, 16.189626], [7.596158, 4.248913, 16.848943], [7.596286, 1.689015, 17.716174], [1.896842, 3.413995, 18.619415], [9.496201, 0.852897, 19.439225], [1.896761, 1.690352, 0.831082], [3.796716, 3.415333, 1.734323], [3.796845, 0.855435, 2.601555], [1.896845, 2.578782, 3.260871], [1.89719, 8.511245, 4.444539], [1.896626, 2.529513, 13.820144], [3.796508, 4.249525, 13.188499], [7.596105, 1.703137, 12.272318], [1.896562, 3.425291, 11.381947], [1.896592, 0.853884, 10.609467], [7.596351, 2.552174, 9.725249], [1.89701, 4.250464, 8.84103], [1.89704, 1.679057, 8.068551], [3.796898, 3.40121, 7.178179], [7.596494, 0.854823, 6.261998], [1.896976, 2.574835, 5.630353], [1.896412, 5.08949, 15.005958], [3.796608, 6.773759, 16.189626], [1.896608, 8.497106, 16.848943], [1.896736, 5.937208, 17.716174], [3.796692, 7.662189, 18.619415], [3.796651, 5.10109, 19.439225], [3.796611, 5.938546, 0.831082], [5.696566, 7.663527, 1.734323], [5.696695, 5.103628, 2.601555], [3.796695, 6.826975, 3.260871], [3.79704, 4.263051, 4.444539], [3.796476, 6.777706, 13.820144], [5.696358, 8.497718, 13.188499], [1.896555, 5.951331, 12.272318], [3.796412, 7.673484, 11.381947], [3.796442, 5.102077, 10.609467], [1.896801, 6.800367, 9.725249], [3.79686, 8.498657, 8.84103], [3.79689, 5.92725, 8.068551], [5.696748, 7.649404, 7.178179], [1.896944, 5.103017, 6.261998], [3.796826, 6.823028, 5.630353], [3.796262, 0.841296, 15.005958], [5.696458, 2.525566, 16.189626], [3.796458, 4.248913, 16.848943], [3.796586, 1.689015, 17.716174], [5.696542, 3.413995, 18.619415], [5.696501, 0.852897, 19.439225], [5.696461, 1.690352, 0.831082], [7.596416, 3.415333, 1.734323], [7.596545, 0.855435, 2.601555], [5.696545, 2.578782, 3.260871], [5.69689, 8.511245, 4.444539], [5.696326, 2.529513, 13.820144], [7.596208, 4.249525, 13.188499], [3.796405, 1.703137, 12.272318], [5.696262, 3.425291, 11.381947], [5.696292, 0.853884, 10.609467], [3.796651, 2.552174, 9.725249], [5.69671, 4.250464, 8.84103], [5.69674, 1.679057, 8.068551], [7.596598, 3.40121, 7.178179], [3.796794, 0.854823, 6.261998], [5.696676, 2.574835, 5.630353], [5.696112, 5.08949, 15.005958], [7.596308, 6.773759, 16.189626], [5.696308, 8.497106, 16.848943], [5.696436, 5.937208, 17.716174], [7.596392, 7.662189, 18.619415], [7.596351, 5.10109, 19.439225], [7.596311, 5.938546, 0.831082], [1.896866, 7.663527, 1.734323], [1.896995, 5.103628, 2.601555], [7.596395, 6.826975, 3.260871], [7.59674, 4.263051, 4.444539], [7.596176, 6.777706, 13.820144], [1.896658, 8.497718, 13.188499], [5.696255, 5.951331, 12.272318], [7.596112, 7.673484, 11.381947], [7.596142, 5.102077, 10.609467], [5.696501, 6.800367, 9.725249], [7.59656, 8.498657, 8.84103], [7.59659, 5.92725, 8.068551], [1.897048, 7.649404, 7.178179], [5.696644, 5.103017, 6.261998], [7.596526, 6.823028, 5.630353]]}}, {"cell": "Σ5(210) tilt boundary with one V", "site": "in place of one Rh, 0.0 Å from site 1, with like sites only 2.37 Å apart, 10 neighbours at 2.27–2.84 Å and the next at 3.61", "energy_from_the_grain_eV": -0.268, "dft_version": "0.2.0", "k_mesh": [4, 4, 2], "energy_eV": -561035.7154565646, "stress_GPa": [[2.8462, -0.0022, 0.0027], [-0.0022, 3.2353, 0.1921], [0.0027, 0.1921, 0.3577]], "total_site_moment_bohr_magnetons": 0.0, "start_made_by": "relaxation in the learned potential PET-OMat", "start_angstrom": {"symbols": ["Rh", "Rh", "Rh", "Rh", "Rh", "Rh", "Rh", "Rh", "Rh", "Rh", "Rh", "Rh", "Rh", "Rh", "Rh", "Rh", "Rh", "Rh", "Rh", "Rh", "Rh", "Rh", "Rh", "Rh", "Rh", "Rh", "Rh", "Rh", "Rh", "Rh", "Rh", "Rh", "Rh", "Rh", "Rh", "Rh", "Rh", "Rh", "Rh", "Rh", "Rh", "Rh", "Rh", "Rh", "Rh", "Rh", "Rh", "Rh", "Rh", "Rh", "Rh", "Rh", "Rh", "Rh", "Rh", "Rh", "Rh", "Rh", "Rh", "Rh", "Rh", "Rh", "Rh", "Rh", "Rh", "Rh", "Rh", "Rh", "Rh", "Rh", "Rh", "Rh", "Rh", "Rh", "Rh", "V", "Rh", "Rh", "Rh", "Rh", "Rh", "Rh", "Rh", "Rh", "Rh", "Rh", "Rh", "Rh"], "cell": [[7.5994, 0.0, 0.0], [0.0, 8.496387, 0.0], [1.89985, 0.849639, 19.427952]], "positions": [[7.599534, 0.845043, 15.010444], [1.897281, 2.535362, 16.204881], [7.592859, 4.266535, 16.85899], [7.594732, 1.701056, 17.736285], [1.897704, 3.434869, 18.636778], [9.496807, 0.874257, 19.464828], [1.897458, 1.704306, 0.848863], [3.797327, 3.394233, 1.724918], [3.797444, 0.863351, 2.598779], [1.895226, 2.596446, 3.265695], [1.903641, 8.530527, 4.435786], [1.89518, 2.521354, 13.827111], [3.794898, 4.242899, 13.195273], [7.596362, 1.694648, 12.273739], [1.896033, 3.416216, 11.385104], [1.897867, 0.84342, 10.60925], [7.595681, 2.541877, 9.724418], [1.896485, 4.242652, 8.837557], [1.894078, 1.667503, 8.067837], [3.796877, 3.391056, 7.182891], [7.595947, 0.842217, 6.253162], [1.901282, 2.566094, 5.63516], [1.89478, 5.090941, 15.020927], [3.800244, 6.796532, 16.197297], [1.897396, 8.509781, 16.876012], [1.897424, 5.944396, 17.706831], [3.79644, 7.674637, 18.642318], [3.79683, 5.125003, 19.453307], [3.797075, 5.95378, 0.85717], [5.730429, 7.65971, 1.803656], [5.722661, 5.1375, 2.648857], [3.796956, 6.841007, 3.277551], [3.796978, 4.254338, 4.446818], [3.796582, 6.766164, 13.825453], [5.695792, 8.491874, 13.193098], [1.896872, 5.943933, 12.27561], [3.795775, 7.663515, 11.387034], [3.795527, 5.093274, 10.611546], [1.89597, 6.791946, 9.721287], [3.796531, 8.487279, 8.844776], [3.796204, 5.916645, 8.069001], [5.698275, 7.638514, 7.16797], [1.892799, 5.099173, 6.253837], [3.796562, 6.807914, 5.636022], [3.791591, 0.84538, 15.012444], [5.697296, 2.539429, 16.193576], [3.801265, 4.266701, 16.858658], [3.799851, 1.701206, 17.736032], [5.697072, 3.435654, 18.621357], [5.696874, 0.881481, 19.411845], [5.696971, 1.704747, 0.848739], [7.597282, 3.454251, 1.744696], [7.596654, 0.844265, 2.639962], [5.698796, 2.596854, 3.265611], [5.68921, 8.529997, 4.433075], [5.696384, 2.52141, 13.822389], [7.596655, 4.245616, 13.180049], [3.79553, 1.695825, 12.275413], [5.695389, 3.416927, 11.383438], [5.693813, 0.843731, 10.609715], [3.795779, 2.544207, 9.727583], [5.696314, 4.242851, 8.837023], [5.698538, 1.667545, 8.067809], [7.596534, 3.398611, 7.174691], [3.796827, 0.84685, 6.276642], [5.691667, 2.566085, 5.635235], [5.696755, 5.09261, 15.007563], [7.594188, 6.795701, 16.196444], [5.697234, 8.51076, 16.850549], [5.697473, 5.961445, 17.73772], [7.597508, 7.67436, 18.641347], [7.597693, 5.124772, 19.453228], [7.597064, 5.968529, 0.881972], [1.863771, 7.659259, 1.80564], [1.872708, 5.137034, 2.648289], [7.594201, 6.841633, 3.251419], [7.59637, 4.267844, 4.424573], [7.594776, 6.767713, 13.823822], [1.896116, 8.491599, 13.192337], [5.695386, 5.94443, 12.273643], [7.595364, 7.664617, 11.382592], [7.595941, 5.09604, 10.600882], [5.695811, 6.791875, 9.720691], [7.595884, 8.485661, 8.832486], [7.596156, 5.920319, 8.06295], [1.895375, 7.638664, 7.168257], [5.70061, 5.099252, 6.253199], [7.595944, 6.819946, 5.527344]]}, "relaxed_by_dft_angstrom": {"symbols": ["Rh", "Rh", "Rh", "Rh", "Rh", "Rh", "Rh", "Rh", "Rh", "Rh", "Rh", "Rh", "Rh", "Rh", "Rh", "Rh", "Rh", "Rh", "Rh", "Rh", "Rh", "Rh", "Rh", "Rh", "Rh", "Rh", "Rh", "Rh", "Rh", "Rh", "Rh", "Rh", "Rh", "Rh", "Rh", "Rh", "Rh", "Rh", "Rh", "Rh", "Rh", "Rh", "Rh", "Rh", "Rh", "Rh", "Rh", "Rh", "Rh", "Rh", "Rh", "Rh", "Rh", "Rh", "Rh", "Rh", "Rh", "Rh", "Rh", "Rh", "Rh", "Rh", "Rh", "Rh", "Rh", "Rh", "Rh", "Rh", "Rh", "Rh", "Rh", "Rh", "Rh", "Rh", "Rh", "V", "Rh", "Rh", "Rh", "Rh", "Rh", "Rh", "Rh", "Rh", "Rh", "Rh", "Rh", "Rh"], "cell": [[7.5994, 0.0, 0.0], [0.0, 8.496387, 0.0], [1.89985, 0.849639, 19.427952]], "positions": [[7.603537, 0.845373, 15.009236], [1.896915, 2.537848, 16.206301], [7.591729, 4.26779, 16.862667], [7.597645, 1.701482, 17.735606], [1.897314, 3.440764, 18.635574], [9.496384, 0.870846, 19.472815], [1.894025, 1.703305, 0.848205], [3.796898, 3.402914, 1.735989], [3.797084, 0.859314, 2.591227], [1.89795, 2.602151, 3.262633], [1.911495, 8.533524, 4.435915], [1.895472, 2.521506, 13.826755], [3.795742, 4.241802, 13.194119], [7.595762, 1.69164, 12.276482], [1.896688, 3.414034, 11.382829], [1.898309, 0.840908, 10.608705], [7.595966, 2.540195, 9.724098], [1.894997, 4.239473, 8.833575], [1.89516, 1.66336, 8.0697], [3.796563, 3.389739, 7.181577], [7.596379, 0.840943, 6.257384], [1.903414, 2.560686, 5.63552], [1.894545, 5.089493, 15.019487], [3.799178, 6.797668, 16.198327], [1.89671, 8.510427, 16.87557], [1.897208, 5.949795, 17.707903], [3.796477, 7.676796, 18.646387], [3.795717, 5.123769, 19.456016], [3.796809, 5.958067, 0.859718], [5.732585, 7.666642, 1.809479], [5.72522, 5.141436, 2.648688], [3.796938, 6.848623, 3.27734], [3.796926, 4.264117, 4.445517], [3.79688, 6.765758, 13.826772], [5.695404, 8.49149, 13.194577], [1.896685, 5.942208, 12.277348], [3.796328, 7.6614, 11.387017], [3.795535, 5.092105, 10.612095], [1.896397, 6.790605, 9.718685], [3.796708, 8.483554, 8.841535], [3.796497, 5.911626, 8.07102], [5.699495, 7.639086, 7.158168], [1.889532, 5.096792, 6.24623], [3.796525, 6.794557, 5.637734], [3.788752, 0.846299, 15.012843], [5.696989, 2.539571, 16.195432], [3.801441, 4.268111, 16.861101], [3.795485, 1.701581, 17.735655], [5.6964, 3.439833, 18.624931], [5.696771, 0.881276, 19.411297], [5.699537, 1.703628, 0.847922], [7.596635, 3.463093, 1.745307], [7.596396, 0.845561, 2.655321], [5.695661, 2.602143, 3.262598], [5.682335, 8.533443, 4.436314], [5.696457, 2.521504, 13.824837], [7.596646, 4.245056, 13.182647], [3.796277, 1.693206, 12.278794], [5.695717, 3.415382, 11.381901], [5.694066, 0.841302, 10.609581], [3.796477, 2.542248, 9.728707], [5.698161, 4.239596, 8.833881], [5.697956, 1.663348, 8.069749], [7.596268, 3.398506, 7.169118], [3.796737, 0.843384, 6.270404], [5.689919, 2.560687, 5.635352], [5.697787, 5.091599, 15.003123], [7.594326, 6.796108, 16.19797], [5.697059, 8.509857, 16.851561], [5.696457, 5.963852, 17.740137], [7.596775, 7.67672, 18.64576], [7.597722, 5.123878, 19.456001], [7.596449, 5.967174, 0.881198], [1.861296, 7.667023, 1.809999], [1.868755, 5.141461, 2.648707], [7.596934, 6.844334, 3.243549], [7.596709, 4.267402, 4.43036], [7.594904, 6.768587, 13.824552], [1.897094, 8.490481, 13.19106], [5.695585, 5.942395, 12.275741], [7.595807, 7.662547, 11.381512], [7.596503, 5.093121, 10.603361], [5.696329, 6.790167, 9.717939], [7.595996, 8.481935, 8.831772], [7.596357, 5.916208, 8.061844], [1.893616, 7.639032, 7.158271], [5.703835, 5.096988, 6.245548], [7.59632, 6.822224, 5.510872]]}}, {"cell": "Σ5(210) tilt boundary with one V", "site": "in place of one Rh, 0.0 Å from site 1, with like sites only 2.37 Å apart, 10 neighbours at 2.26–2.83 Å and the next at 3.59", "energy_from_the_grain_eV": -0.191, "dft_version": "0.2.0", "k_mesh": [4, 4, 2], "energy_eV": -561035.6391137493, "stress_GPa": [[2.8451, -0.0019, 0.0033], [-0.0019, 3.2854, 0.1123], [0.0033, 0.1123, 0.3238]], "total_site_moment_bohr_magnetons": 0.0, "start_made_by": "relaxation in the learned potential PET-OMat", "start_angstrom": {"symbols": ["Rh", "Rh", "Rh", "Rh", "Rh", "Rh", "Rh", "Rh", "Rh", "Rh", "Rh", "Rh", "Rh", "Rh", "Rh", "Rh", "Rh", "Rh", "Rh", "Rh", "Rh", "Rh", "Rh", "Rh", "Rh", "Rh", "Rh", "Rh", "Rh", "Rh", "Rh", "Rh", "Rh", "Rh", "Rh", "Rh", "Rh", "Rh", "Rh", "Rh", "Rh", "Rh", "Rh", "Rh", "Rh", "Rh", "Rh", "Rh", "Rh", "Rh", "Rh", "Rh", "Rh", "Rh", "Rh", "V", "Rh", "Rh", "Rh", "Rh", "Rh", "Rh", "Rh", "Rh", "Rh", "Rh", "Rh", "Rh", "Rh", "Rh", "Rh", "Rh", "Rh", "Rh", "Rh", "Rh", "Rh", "Rh", "Rh", "Rh", "Rh", "Rh", "Rh", "Rh", "Rh", "Rh", "Rh", "Rh"], "cell": [[7.5994, 0.0, 0.0], [0.0, 8.496387, 0.0], [1.89985, 0.849639, 19.427952]], "positions": [[7.604593, 0.832094, 14.993959], [1.898779, 2.548764, 16.194437], [7.595387, 4.261521, 16.83936], [7.595794, 1.709121, 17.706979], [1.898433, 3.432025, 18.620043], [9.498074, 0.871415, 19.442151], [1.899203, 1.707227, 0.826265], [3.798997, 3.429072, 1.726462], [3.798798, 0.870642, 2.598596], [1.900342, 2.595959, 3.259126], [1.897252, 8.516655, 4.447249], [1.894542, 2.51879, 13.834216], [3.824376, 4.216122, 13.236746], [7.561286, 1.707987, 12.33955], [1.895044, 3.414463, 11.407304], [1.895083, 0.829072, 10.585575], [7.595348, 2.545019, 9.745305], [1.895835, 4.235776, 8.860247], [1.895521, 1.674644, 8.073401], [3.794063, 3.391896, 7.186321], [7.594776, 0.8482, 6.272788], [1.895206, 2.566954, 5.630538], [1.896372, 5.10157, 15.005847], [3.793155, 6.791011, 16.193348], [1.898244, 8.513978, 16.861418], [1.898562, 5.955532, 17.721568], [3.800652, 7.681684, 18.618326], [3.798336, 5.116727, 19.433332], [3.798178, 5.956828, 0.830109], [5.699791, 7.68099, 1.734403], [5.699181, 5.119567, 2.601529], [3.798457, 6.844644, 3.262107], [3.797699, 4.266491, 4.438484], [3.79627, 6.763825, 13.823865], [5.694621, 8.520965, 13.228053], [1.895077, 5.978011, 12.260698], [3.795084, 7.664032, 11.400528], [3.794033, 5.08368, 10.624594], [1.895162, 6.78756, 9.728945], [3.793568, 8.493944, 8.861244], [3.793378, 5.917554, 8.078378], [5.695685, 7.646002, 7.19648], [1.89683, 5.096362, 6.271579], [3.795409, 6.813902, 5.635331], [3.785807, 0.832524, 14.993544], [5.698355, 2.533628, 16.085328], [3.800425, 4.261903, 16.839635], [3.80091, 1.708834, 17.706364], [5.698, 3.428798, 18.612674], [5.698292, 0.873053, 19.428681], [5.697421, 1.707569, 0.82755], [7.597603, 3.431026, 1.736191], [7.597907, 0.872968, 2.605665], [5.696238, 2.596794, 3.262376], [5.695806, 8.516162, 4.451404], [5.694582, 2.534279, 13.815478], [7.565914, 4.216853, 13.235962], [3.828837, 1.708022, 12.33892], [5.69467, 3.40196, 11.430346], [5.694763, 0.839225, 10.635488], [3.794349, 2.545077, 9.744876], [5.69515, 4.245862, 8.838746], [5.695453, 1.674182, 8.088617], [7.597602, 3.392638, 7.186506], [3.796217, 0.848659, 6.272599], [5.695797, 2.562198, 5.636048], [5.695113, 5.101068, 14.992998], [7.603137, 6.790763, 16.193608], [5.698163, 8.518951, 16.836935], [5.69812, 5.947655, 17.71295], [7.59579, 7.681813, 18.618506], [7.598288, 5.116717, 19.433084], [7.598007, 5.954685, 0.834144], [1.897172, 7.68092, 1.734365], [1.897753, 5.11949, 2.601209], [7.597868, 6.845824, 3.263785], [7.594982, 4.268056, 4.450679], [7.592927, 6.764381, 13.824118], [1.895633, 8.493225, 13.186999], [5.695022, 5.919059, 12.283357], [7.594022, 7.664338, 11.400602], [7.595655, 5.08348, 10.624981], [5.695003, 6.784614, 9.74198], [7.597109, 8.493899, 8.86132], [7.597262, 5.917625, 8.079216], [1.896161, 7.642771, 7.185874], [5.694425, 5.094723, 6.280181], [7.595255, 6.812891, 5.636333]]}, "relaxed_by_dft_angstrom": {"symbols": ["Rh", "Rh", "Rh", "Rh", "Rh", "Rh", "Rh", "Rh", "Rh", "Rh", "Rh", "Rh", "Rh", "Rh", "Rh", "Rh", "Rh", "Rh", "Rh", "Rh", "Rh", "Rh", "Rh", "Rh", "Rh", "Rh", "Rh", "Rh", "Rh", "Rh", "Rh", "Rh", "Rh", "Rh", "Rh", "Rh", "Rh", "Rh", "Rh", "Rh", "Rh", "Rh", "Rh", "Rh", "Rh", "Rh", "Rh", "Rh", "Rh", "Rh", "Rh", "Rh", "Rh", "Rh", "Rh", "V", "Rh", "Rh", "Rh", "Rh", "Rh", "Rh", "Rh", "Rh", "Rh", "Rh", "Rh", "Rh", "Rh", "Rh", "Rh", "Rh", "Rh", "Rh", "Rh", "Rh", "Rh", "Rh", "Rh", "Rh", "Rh", "Rh", "Rh", "Rh", "Rh", "Rh", "Rh", "Rh"], "cell": [[7.5994, 0.0, 0.0], [0.0, 8.496387, 0.0], [1.89985, 0.849639, 19.427952]], "positions": [[7.615212, 0.82786, 14.997026], [1.897925, 2.560253, 16.197804], [7.591467, 4.263678, 16.833593], [7.591472, 1.709617, 17.69776], [1.897571, 3.436893, 18.620549], [9.497046, 0.874397, 19.439063], [1.89803, 1.709038, 0.823987], [3.798062, 3.432294, 1.728896], [3.798245, 0.870776, 2.596007], [1.899451, 2.595914, 3.258982], [1.898547, 8.519989, 4.444425], [1.895661, 2.512853, 13.835705], [3.826418, 4.214101, 13.23659], [7.559811, 1.701341, 12.348934], [1.895863, 3.410037, 11.410436], [1.895824, 0.828702, 10.588915], [7.597478, 2.543693, 9.750001], [1.896601, 4.234673, 8.863226], [1.895825, 1.669521, 8.076434], [3.793579, 3.392396, 7.185185], [7.595276, 0.847054, 6.27217], [1.895367, 2.56508, 5.631424], [1.896376, 5.093046, 15.001693], [3.791127, 6.795431, 16.194374], [1.897378, 8.516456, 16.856532], [1.897503, 5.957324, 17.721575], [3.799564, 7.686007, 18.619453], [3.799451, 5.118856, 19.430518], [3.796922, 5.957506, 0.829637], [5.699713, 7.685426, 1.734356], [5.698611, 5.120157, 2.599612], [3.798717, 6.846021, 3.262695], [3.796753, 4.269088, 4.437885], [3.792649, 6.761018, 13.821776], [5.695702, 8.520003, 13.241279], [1.895935, 5.972194, 12.272561], [3.801068, 7.665149, 11.400275], [3.795134, 5.08313, 10.628459], [1.895916, 6.785609, 9.729948], [3.796781, 8.489941, 8.860178], [3.795511, 5.914324, 8.081921], [5.695998, 7.647509, 7.194193], [1.897003, 5.093443, 6.271835], [3.793608, 6.813015, 5.635564], [3.77704, 0.828158, 14.996755], [5.696955, 2.531634, 16.066797], [3.802759, 4.263579, 16.833643], [3.802802, 1.709258, 17.69747], [5.697467, 3.43164, 18.609299], [5.697066, 0.876021, 19.428836], [5.696835, 1.709581, 0.824452], [7.596654, 3.433303, 1.735632], [7.596504, 0.875481, 2.60711], [5.695742, 2.597334, 3.26235], [5.695433, 8.520781, 4.45007], [5.695461, 2.533841, 13.808712], [7.564746, 4.213876, 13.236426], [3.831382, 1.701597, 12.347973], [5.695605, 3.403591, 11.429382], [5.695693, 0.844799, 10.640714], [3.794003, 2.543264, 9.749793], [5.695552, 4.240784, 8.838405], [5.696404, 1.672404, 8.089319], [7.598397, 3.393039, 7.186015], [3.796845, 0.848101, 6.273951], [5.696519, 2.563441, 5.636197], [5.696296, 5.102594, 15.001015], [7.604016, 6.795624, 16.194746], [5.6972, 8.518926, 16.841343], [5.69719, 5.947148, 17.708071], [7.594967, 7.686205, 18.61978], [7.595226, 5.119204, 19.431248], [7.597448, 5.955019, 0.834511], [1.89524, 7.684917, 1.733994], [1.896305, 5.119269, 2.599804], [7.595889, 6.848736, 3.264484], [7.59699, 4.268681, 4.450112], [7.597818, 6.76068, 13.821889], [1.895953, 8.497588, 13.17778], [5.695491, 5.912162, 12.286542], [7.590162, 7.665227, 11.400705], [7.595891, 5.083148, 10.628366], [5.695913, 6.78211, 9.741365], [7.594987, 8.489957, 8.86044], [7.596393, 5.914702, 8.082866], [1.896344, 7.644512, 7.18359], [5.695314, 5.094579, 6.275774], [7.598394, 6.810129, 5.635845]]}}, {"cell": "Σ5(210) tilt boundary with one V", "site": "in place of one Rh, 0.1 Å from site 4, 12 neighbours at 2.50–2.73 Å and the next at 3.67", "energy_from_the_grain_eV": -0.125, "dft_version": "0.2.0", "k_mesh": [4, 4, 2], "energy_eV": -561035.5795088765, "stress_GPa": [[2.926, -0.0016, 0.0026], [-0.0016, 3.1357, 0.1731], [0.0026, 0.1731, -0.1909]], "total_site_moment_bohr_magnetons": 0.0, "start_made_by": "relaxation in the learned potential PET-OMat", "start_angstrom": {"symbols": ["Rh", "Rh", "Rh", "Rh", "Rh", "Rh", "Rh", "Rh", "Rh", "Rh", "Rh", "Rh", "Rh", "Rh", "Rh", "Rh", "Rh", "Rh", "Rh", "Rh", "Rh", "Rh", "Rh", "Rh", "Rh", "Rh", "Rh", "Rh", "Rh", "Rh", "Rh", "Rh", "Rh", "Rh", "Rh", "Rh", "Rh", "Rh", "Rh", "Rh", "Rh", "Rh", "Rh", "Rh", "Rh", "Rh", "Rh", "Rh", "Rh", "Rh", "Rh", "Rh", "Rh", "Rh", "Rh", "Rh", "Rh", "Rh", "Rh", "Rh", "Rh", "Rh", "Rh", "Rh", "Rh", "Rh", "Rh", "Rh", "Rh", "Rh", "Rh", "Rh", "Rh", "V", "Rh", "Rh", "Rh", "Rh", "Rh", "Rh", "Rh", "Rh", "Rh", "Rh", "Rh", "Rh", "Rh", "Rh"], "cell": [[7.5994, 0.0, 0.0], [0.0, 8.496387, 0.0], [1.89985, 0.849639, 19.427952]], "positions": [[7.596123, 0.847933, 15.00682], [1.896283, 2.555742, 16.19969], [7.597733, 4.280129, 16.848622], [7.59746, 1.726589, 17.720805], [1.902792, 3.448107, 18.632914], [9.505951, 0.877013, 19.454725], [1.897902, 1.673512, 0.85693], [3.787076, 3.446209, 1.740803], [3.778134, 0.8611, 2.583034], [1.89764, 2.587164, 3.270455], [1.897178, 8.519319, 4.4106], [1.895281, 2.506725, 13.82701], [3.795758, 4.229411, 13.195826], [7.595774, 1.682387, 12.278917], [1.894761, 3.40125, 11.388834], [1.896146, 0.830321, 10.615796], [7.594799, 2.528854, 9.730286], [1.895779, 4.226752, 8.845435], [1.895781, 1.654469, 8.07215], [3.799174, 3.379694, 7.182679], [7.600263, 0.835135, 6.265334], [1.895939, 2.560125, 5.636334], [1.892936, 5.090855, 15.005024], [3.798335, 6.8237, 16.187685], [1.897933, 8.524181, 16.858144], [1.898247, 5.973936, 17.724602], [3.798014, 7.704203, 18.660395], [3.798278, 5.15148, 19.433914], [3.776065, 5.989437, 0.846546], [5.697644, 7.695136, 1.751456], [5.698444, 5.139561, 2.578669], [3.77776, 6.874408, 3.251715], [3.796481, 4.271492, 4.434916], [3.794613, 6.745266, 13.825334], [5.69451, 8.47925, 13.199035], [1.894691, 5.930499, 12.276507], [3.795076, 7.649237, 11.395643], [3.795248, 5.078138, 10.615993], [1.895797, 6.777457, 9.731899], [3.796092, 8.474791, 8.845661], [3.797621, 5.90354, 8.077299], [5.695993, 7.629836, 7.176636], [1.895778, 5.086168, 6.263052], [3.792243, 6.795191, 5.634094], [3.79547, 0.851282, 15.016406], [5.699572, 2.556837, 16.199565], [3.797762, 4.284729, 16.856783], [3.798089, 1.718537, 17.732809], [5.6935, 3.448174, 18.633392], [5.690177, 0.877227, 19.454294], [5.697715, 1.723328, 0.852148], [7.60896, 3.445825, 1.739976], [7.61807, 0.860798, 2.582883], [5.697788, 2.659184, 3.267284], [5.696625, 8.52146, 4.443167], [5.6952, 2.505735, 13.82703], [7.594852, 4.231244, 13.195313], [3.795055, 1.683311, 12.279319], [5.695369, 3.402038, 11.389799], [5.694215, 0.829468, 10.620298], [3.795394, 2.528987, 9.730446], [5.695503, 4.226937, 8.846251], [5.695467, 1.656731, 8.080021], [7.592728, 3.379908, 7.182078], [3.791024, 0.835113, 6.264576], [5.695167, 2.530983, 5.630753], [5.698396, 5.091742, 15.006111], [7.597905, 6.810803, 16.19507], [5.69791, 8.524485, 16.857439], [5.698104, 5.973978, 17.724514], [7.597715, 7.690533, 18.631335], [7.597822, 5.115648, 19.433877], [7.61971, 5.990001, 0.846924], [1.897232, 7.702898, 1.809789], [1.897662, 5.146929, 2.591258], [7.616623, 6.874387, 3.251785], [7.596792, 4.272041, 4.434641], [7.595617, 6.75298, 13.824885], [1.896476, 8.479807, 13.198851], [5.696477, 5.930567, 12.277986], [7.594765, 7.651003, 11.389433], [7.594884, 5.078397, 10.615296], [5.694595, 6.779369, 9.730786], [7.595013, 8.474711, 8.845846], [7.593404, 5.903406, 8.076971], [1.896335, 7.623037, 7.187046], [5.695887, 5.081818, 6.260519], [7.59884, 6.795364, 5.633862]]}, "relaxed_by_dft_angstrom": {"symbols": ["Rh", "Rh", "Rh", "Rh", "Rh", "Rh", "Rh", "Rh", "Rh", "Rh", "Rh", "Rh", "Rh", "Rh", "Rh", "Rh", "Rh", "Rh", "Rh", "Rh", "Rh", "Rh", "Rh", "Rh", "Rh", "Rh", "Rh", "Rh", "Rh", "Rh", "Rh", "Rh", "Rh", "Rh", "Rh", "Rh", "Rh", "Rh", "Rh", "Rh", "Rh", "Rh", "Rh", "Rh", "Rh", "Rh", "Rh", "Rh", "Rh", "Rh", "Rh", "Rh", "Rh", "Rh", "Rh", "Rh", "Rh", "Rh", "Rh", "Rh", "Rh", "Rh", "Rh", "Rh", "Rh", "Rh", "Rh", "Rh", "Rh", "Rh", "Rh", "Rh", "Rh", "V", "Rh", "Rh", "Rh", "Rh", "Rh", "Rh", "Rh", "Rh", "Rh", "Rh", "Rh", "Rh", "Rh", "Rh"], "cell": [[7.5994, 0.0, 0.0], [0.0, 8.496387, 0.0], [1.89985, 0.849639, 19.427952]], "positions": [[7.595986, 0.850732, 15.002631], [1.896134, 2.561764, 16.201777], [7.59658, 4.283508, 16.844298], [7.596741, 1.73064, 17.719251], [1.906227, 3.454652, 18.633329], [9.50424, 0.883511, 19.460922], [1.897417, 1.68044, 0.854511], [3.784134, 3.45478, 1.743699], [3.781405, 0.86349, 2.585373], [1.897565, 2.588888, 3.267832], [1.8971, 8.518346, 4.430195], [1.895587, 2.500254, 13.827722], [3.795117, 4.223751, 13.196746], [7.596181, 1.678142, 12.279964], [1.895904, 3.396051, 11.389173], [1.896471, 0.824641, 10.617618], [7.59587, 2.525303, 9.727991], [1.896234, 4.221089, 8.845548], [1.89641, 1.647581, 8.074458], [3.797291, 3.378104, 7.176254], [7.596768, 0.82965, 6.267066], [1.896225, 2.549357, 5.632841], [1.891362, 5.089257, 15.005715], [3.796897, 6.833942, 16.185694], [1.895991, 8.528708, 16.863447], [1.897607, 5.979384, 17.722583], [3.797383, 7.713099, 18.666833], [3.797399, 5.157014, 19.435457], [3.775028, 5.993685, 0.842966], [5.697198, 7.70501, 1.747192], [5.697278, 5.146296, 2.577711], [3.773499, 6.881217, 3.247295], [3.79694, 4.276803, 4.43184], [3.795234, 6.737703, 13.825018], [5.693218, 8.474424, 13.198367], [1.894722, 5.925619, 12.278852], [3.796188, 7.64429, 11.395886], [3.796031, 5.07343, 10.618248], [1.896679, 6.774755, 9.728276], [3.796834, 8.468318, 8.845566], [3.79887, 5.895776, 8.078144], [5.696073, 7.627688, 7.17077], [1.89648, 5.082133, 6.26561], [3.790852, 6.78861, 5.633166], [3.796087, 0.856696, 15.018392], [5.698892, 2.561956, 16.201312], [3.797386, 4.29089, 16.860866], [3.797465, 1.719777, 17.736377], [5.688438, 3.454883, 18.633274], [5.689689, 0.883331, 19.461094], [5.697079, 1.733808, 0.849198], [7.610278, 3.454606, 1.743635], [7.612861, 0.863123, 2.58506], [5.697266, 2.66781, 3.265225], [5.69715, 8.520212, 4.427889], [5.695363, 2.50006, 13.827558], [7.596301, 4.227468, 13.195101], [3.794915, 1.678954, 12.28129], [5.695691, 3.3959, 11.389951], [5.695063, 0.824572, 10.6206], [3.79585, 2.525757, 9.727942], [5.696007, 4.22062, 8.844139], [5.695884, 1.649789, 8.078068], [7.594872, 3.37831, 7.175713], [3.795749, 0.829416, 6.267199], [5.696096, 2.528699, 5.628767], [5.701175, 5.089773, 15.003601], [7.597606, 6.819903, 16.196401], [5.698336, 8.528595, 16.863163], [5.696717, 5.979848, 17.722234], [7.59696, 7.692455, 18.63531], [7.596856, 5.115791, 19.432945], [7.6192, 5.993693, 0.842884], [1.897585, 7.708801, 1.818295], [1.897374, 5.153723, 2.592437], [7.621025, 6.880756, 3.247176], [7.596964, 4.276779, 4.432154], [7.595792, 6.747964, 13.82563], [1.898657, 8.474099, 13.19914], [5.696973, 5.924522, 12.281638], [7.595292, 7.646225, 11.390363], [7.595274, 5.073553, 10.615841], [5.695334, 6.776311, 9.729255], [7.595113, 8.468448, 8.845987], [7.5933, 5.895188, 8.077755], [1.896526, 7.626217, 7.177022], [5.696291, 5.076782, 6.262289], [7.601312, 6.789545, 5.633033]]}}, {"cell": "clean Σ9(221) tilt boundary", "k_mesh": [4, 4, 2], "energy_eV": -615856.3910071611, "stress_GPa": [[0.2942, -0.0, -0.0], [-0.0, -0.4854, -0.0], [-0.0, -0.0, -0.7075]], "total_site_moment_bohr_magnetons": 0.0, "start_made_by": "relaxation in the learned potential PET-OMat", "start_angstrom": {"symbols": ["Rh", "Rh", "Rh", "Rh", "Rh", "Rh", "Rh", "Rh", "Rh", "Rh", "Rh", "Rh", "Rh", "Rh", "Rh", "Rh", "Rh", "Rh", "Rh", "Rh", "Rh", "Rh", "Rh", "Rh", "Rh", "Rh", "Rh", "Rh", "Rh", "Rh", "Rh", "Rh", "Rh", "Rh", "Rh", "Rh", "Rh", "Rh", "Rh", "Rh", "Rh", "Rh", "Rh", "Rh", "Rh", "Rh", "Rh", "Rh", "Rh", "Rh", "Rh", "Rh", "Rh", "Rh", "Rh", "Rh", "Rh", "Rh", "Rh", "Rh", "Rh", "Rh", "Rh", "Rh", "Rh", "Rh", "Rh", "Rh", "Rh", "Rh", "Rh", "Rh", "Rh", "Rh", "Rh", "Rh", "Rh", "Rh", "Rh", "Rh", "Rh", "Rh", "Rh", "Rh", "Rh", "Rh", "Rh", "Rh", "Rh", "Rh", "Rh", "Rh", "Rh", "Rh", "Rh", "Rh"], "cell": [[8.060381, -0.0, -0.0], [-0.0, 8.060381, -0.0], [0.0, 0.0, 20.782022]], "positions": [[3.3586, 7.579174, 16.051456], [4.701997, 1.852554, 16.621307], [3.3586, 4.03587, 17.299337], [4.701997, 6.291034, 17.965432], [3.3586, 0.482644, 18.555604], [4.701997, 2.700612, 19.188815], [3.3586, 4.92499, 19.835748], [4.701997, 7.198304, 20.455529], [0.671807, 1.362302, 0.320441], [2.015203, 3.58027, 0.953652], [0.671807, 5.832261, 1.543824], [2.015203, 0.027043, 2.209919], [0.671807, 2.21036, 2.887949], [2.015203, 4.54412, 3.4578], [0.671807, 6.694467, 4.010562], [2.015203, 2.664277, 5.107683], [2.015203, 5.428828, 15.498694], [3.3586, 1.398637, 14.401573], [2.015203, 3.548984, 13.848811], [3.3586, 5.882744, 13.27896], [2.015203, 8.066061, 12.600929], [3.3586, 2.260843, 11.934835], [2.015203, 4.512834, 11.344663], [3.3586, 6.730802, 10.711452], [2.015203, 0.8948, 10.064519], [3.3586, 3.168114, 9.444737], [2.015203, 5.392493, 8.797804], [3.3586, 7.61046, 8.164593], [2.015203, 1.80207, 7.574421], [3.3586, 4.057234, 6.908327], [2.015203, 6.240551, 6.230296], [3.3586, 0.51393, 5.660445], [6.045394, 7.579174, 16.051456], [7.388791, 1.852554, 16.621307], [6.045394, 4.03587, 17.299337], [7.388791, 6.291034, 17.965432], [6.045394, 0.482644, 18.555604], [7.388791, 2.700612, 19.188815], [6.045394, 4.92499, 19.835748], [7.388791, 7.198304, 20.455529], [3.3586, 1.362302, 0.320441], [4.701997, 3.58027, 0.953652], [3.3586, 5.832261, 1.543824], [4.701997, 0.027043, 2.209919], [3.3586, 2.21036, 2.887949], [4.701997, 4.54412, 3.4578], [3.3586, 6.694467, 4.010562], [4.701997, 2.664277, 5.107683], [4.701997, 5.428828, 15.498694], [6.045394, 1.398637, 14.401573], [4.701997, 3.548984, 13.848811], [6.045394, 5.882744, 13.27896], [4.701997, 8.066061, 12.600929], [6.045394, 2.260843, 11.934835], [4.701997, 4.512834, 11.344663], [6.045394, 6.730802, 10.711452], [4.701997, 0.8948, 10.064519], [6.045394, 3.168114, 9.444737], [4.701997, 5.392493, 8.797804], [6.045394, 7.61046, 8.164593], [4.701997, 1.80207, 7.574421], [6.045394, 4.057234, 6.908327], [4.701997, 6.240551, 6.230296], [6.045394, 0.51393, 5.660445], [0.671807, 7.579174, 16.051456], [2.015203, 1.852554, 16.621307], [0.671807, 4.03587, 17.299337], [2.015203, 6.291034, 17.965432], [0.671807, 0.482644, 18.555604], [2.015203, 2.700612, 19.188815], [0.671807, 4.92499, 19.835748], [2.015203, 7.198304, 20.455529], [6.045394, 1.362302, 0.320441], [7.388791, 3.58027, 0.953652], [6.045394, 5.832261, 1.543824], [7.388791, 0.027043, 2.209919], [6.045394, 2.21036, 2.887949], [7.388791, 4.54412, 3.4578], [6.045394, 6.694467, 4.010562], [7.388791, 2.664277, 5.107683], [7.388791, 5.428828, 15.498694], [0.671807, 1.398637, 14.401573], [7.388791, 3.548984, 13.848811], [0.671807, 5.882744, 13.27896], [7.388791, 8.066061, 12.600929], [0.671807, 2.260843, 11.934835], [7.388791, 4.512834, 11.344663], [0.671807, 6.730802, 10.711452], [7.388791, 0.8948, 10.064519], [0.671807, 3.168114, 9.444737], [7.388791, 5.392493, 8.797804], [0.671807, 7.61046, 8.164593], [7.388791, 1.80207, 7.574421], [0.671807, 4.057234, 6.908327], [7.388791, 6.240551, 6.230296], [0.671807, 0.51393, 5.660445]]}, "relaxed_by_dft_angstrom": {"symbols": ["Rh", "Rh", "Rh", "Rh", "Rh", "Rh", "Rh", "Rh", "Rh", "Rh", "Rh", "Rh", "Rh", "Rh", "Rh", "Rh", "Rh", "Rh", "Rh", "Rh", "Rh", "Rh", "Rh", "Rh", "Rh", "Rh", "Rh", "Rh", "Rh", "Rh", "Rh", "Rh", "Rh", "Rh", "Rh", "Rh", "Rh", "Rh", "Rh", "Rh", "Rh", "Rh", "Rh", "Rh", "Rh", "Rh", "Rh", "Rh", "Rh", "Rh", "Rh", "Rh", "Rh", "Rh", "Rh", "Rh", "Rh", "Rh", "Rh", "Rh", "Rh", "Rh", "Rh", "Rh", "Rh", "Rh", "Rh", "Rh", "Rh", "Rh", "Rh", "Rh", "Rh", "Rh", "Rh", "Rh", "Rh", "Rh", "Rh", "Rh", "Rh", "Rh", "Rh", "Rh", "Rh", "Rh", "Rh", "Rh", "Rh", "Rh", "Rh", "Rh", "Rh", "Rh", "Rh", "Rh"], "cell": [[8.060381, 0.0, 0.0], [0.0, 8.060381, 0.0], [0.0, 0.0, 20.782022]], "positions": [[3.3586, 7.581341, 16.048625], [4.701997, 1.863163, 16.630248], [3.3586, 4.046292, 17.308897], [4.701997, 6.29341, 17.966564], [3.3586, 0.483321, 18.555436], [4.701997, 2.701338, 19.191984], [3.3586, 4.923671, 19.841101], [4.701997, 7.199623, 20.450177], [0.671807, 1.361575, 0.317271], [2.015203, 3.579593, 0.95382], [0.671807, 5.829884, 1.542692], [2.015203, 0.016621, 2.200359], [0.671807, 2.199751, 2.879008], [2.015203, 4.541954, 3.460631], [0.671807, 6.699629, 4.013869], [2.015203, 2.669439, 5.104376], [2.015203, 5.423666, 15.495387], [3.3586, 1.393475, 14.40488], [2.015203, 3.551151, 13.851642], [3.3586, 5.893353, 13.270019], [2.015203, 8.076483, 12.59137], [3.3586, 2.26322, 11.933703], [2.015203, 4.513511, 11.344831], [3.3586, 6.731529, 10.708282], [2.015203, 0.893481, 10.059166], [3.3586, 3.169433, 9.45009], [2.015203, 5.391766, 8.800973], [3.3586, 7.609784, 8.164425], [2.015203, 1.799694, 7.575553], [3.3586, 4.046812, 6.917886], [2.015203, 6.229941, 6.239237], [3.3586, 0.511763, 5.657614], [6.045394, 7.581341, 16.048625], [7.388791, 1.863163, 16.630248], [6.045394, 4.046292, 17.308897], [7.388791, 6.29341, 17.966564], [6.045394, 0.483321, 18.555436], [7.388791, 2.701338, 19.191984], [6.045394, 4.923671, 19.841101], [7.388791, 7.199623, 20.450177], [3.3586, 1.361575, 0.317271], [4.701997, 3.579593, 0.95382], [3.3586, 5.829884, 1.542692], [4.701997, 0.016621, 2.200359], [3.3586, 2.199751, 2.879008], [4.701997, 4.541954, 3.460631], [3.3586, 6.699629, 4.013869], [4.701997, 2.669439, 5.104376], [4.701997, 5.423666, 15.495387], [6.045394, 1.393475, 14.40488], [4.701997, 3.551151, 13.851642], [6.045394, 5.893353, 13.270019], [4.701997, 8.076483, 12.59137], [6.045394, 2.26322, 11.933703], [4.701997, 4.513511, 11.344831], [6.045394, 6.731529, 10.708282], [4.701997, 0.893481, 10.059166], [6.045394, 3.169433, 9.45009], [4.701997, 5.391766, 8.800973], [6.045394, 7.609784, 8.164425], [4.701997, 1.799694, 7.575553], [6.045394, 4.046812, 6.917886], [4.701997, 6.229941, 6.239237], [6.045394, 0.511763, 5.657614], [0.671807, 7.581341, 16.048625], [2.015203, 1.863163, 16.630248], [0.671807, 4.046292, 17.308897], [2.015203, 6.29341, 17.966564], [0.671807, 0.483321, 18.555436], [2.015203, 2.701338, 19.191984], [0.671807, 4.923671, 19.841101], [2.015203, 7.199623, 20.450177], [6.045394, 1.361575, 0.317271], [7.388791, 3.579593, 0.95382], [6.045394, 5.829884, 1.542692], [7.388791, 0.016621, 2.200359], [6.045394, 2.199751, 2.879008], [7.388791, 4.541954, 3.460631], [6.045394, 6.699629, 4.013869], [7.388791, 2.669439, 5.104376], [7.388791, 5.423666, 15.495387], [0.671807, 1.393475, 14.40488], [7.388791, 3.551151, 13.851642], [0.671807, 5.893353, 13.270019], [7.388791, 8.076483, 12.59137], [0.671807, 2.26322, 11.933703], [7.388791, 4.513511, 11.344831], [0.671807, 6.731529, 10.708282], [7.388791, 0.893481, 10.059166], [0.671807, 3.169433, 9.45009], [7.388791, 5.391766, 8.800973], [0.671807, 7.609784, 8.164425], [7.388791, 1.799694, 7.575553], [0.671807, 4.046812, 6.917886], [7.388791, 6.229941, 6.239237], [0.671807, 0.511763, 5.657614]]}}, {"cell": "Σ9(221) tilt boundary with one V", "site": "in place of one Rh, 0.0 Å from site 6, with like sites only 2.68 Å apart, 12 neighbours at 2.61–2.72 Å and the next at 3.76", "energy_from_the_grain_eV": -0.16, "dft_version": "0.2.0", "k_mesh": [4, 4, 2], "energy_eV": -612360.0375349808, "stress_GPa": [[0.5481, -0.0, -0.0], [-0.0, -0.3003, 0.0043], [-0.0, 0.0043, -0.498]], "total_site_moment_bohr_magnetons": 0.0, "start_made_by": "relaxation in the learned potential PET-OMat", "start_angstrom": {"symbols": ["Rh", "Rh", "Rh", "Rh", "Rh", "Rh", "Rh", "Rh", "Rh", "Rh", "Rh", "Rh", "Rh", "Rh", "Rh", "Rh", "Rh", "Rh", "Rh", "Rh", "Rh", "Rh", "Rh", "Rh", "Rh", "Rh", "Rh", "Rh", "Rh", "Rh", "Rh", "Rh", "Rh", "Rh", "Rh", "Rh", "Rh", "Rh", "Rh", "Rh", "Rh", "Rh", "Rh", "Rh", "Rh", "Rh", "Rh", "Rh", "Rh", "Rh", "Rh", "Rh", "Rh", "Rh", "Rh", "Rh", "Rh", "Rh", "Rh", "Rh", "Rh", "Rh", "Rh", "Rh", "Rh", "Rh", "Rh", "Rh", "Rh", "Rh", "Rh", "V", "Rh", "Rh", "Rh", "Rh", "Rh", "Rh", "Rh", "Rh", "Rh", "Rh", "Rh", "Rh", "Rh", "Rh", "Rh", "Rh", "Rh", "Rh", "Rh", "Rh", "Rh", "Rh", "Rh", "Rh"], "cell": [[8.060381, 0.0, 0.0], [0.0, 8.060381, 0.0], [0.0, 0.0, 20.782022]], "positions": [[3.356027, 7.594297, 16.068154], [4.71089, 1.893991, 16.60703], [3.356705, 4.061784, 17.319184], [4.706941, 6.314596, 17.97798], [3.337438, 0.479819, 18.587598], [4.710705, 2.700805, 19.192956], [3.344723, 4.960445, 19.850516], [4.649787, 7.215904, 20.460766], [0.689125, 1.361317, 0.310949], [2.016147, 3.597489, 0.956958], [0.691882, 5.862121, 1.529094], [2.016147, 0.018826, 2.169555], [0.673609, 2.227832, 2.864294], [2.016147, 4.554363, 3.470104], [0.674532, 6.710476, 4.013015], [2.016147, 2.65363, 5.099715], [2.016147, 5.432127, 15.499019], [3.354188, 1.38634, 14.408559], [2.016147, 3.553137, 13.856809], [3.359788, 5.883774, 13.26931], [2.016147, 8.067303, 12.594247], [3.359606, 2.255799, 11.940233], [2.016147, 4.504962, 11.34657], [3.359506, 6.721381, 10.708252], [2.016147, 0.885174, 10.064018], [3.359619, 3.160466, 9.454728], [2.016147, 5.380189, 8.800226], [3.35946, 7.598066, 8.167688], [2.016147, 1.791565, 7.580196], [3.359147, 4.032938, 6.918012], [2.016147, 6.215954, 6.233747], [3.360333, 0.502997, 5.672244], [6.046338, 7.598257, 16.070416], [7.381786, 1.893991, 16.60703], [6.046338, 4.06774, 17.322316], [7.385735, 6.314596, 17.97798], [6.046338, 0.502583, 18.567549], [7.381971, 2.700805, 19.192956], [6.046338, 4.94541, 19.84662], [7.442888, 7.215904, 20.460766], [3.34317, 1.361317, 0.310949], [4.711587, 3.623919, 0.963407], [3.340413, 5.862121, 1.529094], [4.706665, 0.031962, 2.203186], [3.358686, 2.227832, 2.864294], [4.702569, 4.549895, 3.498626], [3.357763, 6.710476, 4.013015], [4.704835, 2.650581, 5.103329], [4.701509, 5.441817, 15.502263], [6.046338, 1.383107, 14.401193], [4.702485, 3.547195, 13.870118], [6.046338, 5.881268, 13.271156], [4.702769, 8.067673, 12.594613], [6.046338, 2.257542, 11.938689], [4.703049, 4.503845, 11.350539], [6.046338, 6.721527, 10.711143], [4.703193, 0.884485, 10.064328], [6.046338, 3.160718, 9.454543], [4.703038, 5.380365, 8.801392], [6.046338, 7.597378, 8.1682], [4.702781, 1.790923, 7.581844], [6.046338, 4.033017, 6.920511], [4.703323, 6.213796, 6.234382], [6.046338, 0.499375, 5.674012], [0.676268, 7.594297, 16.068154], [2.016147, 1.87993, 16.638145], [0.67559, 4.061784, 17.319184], [2.016147, 6.320206, 18.000587], [0.694857, 0.479819, 18.587598], [2.016147, 2.724109, 19.195235], [0.687572, 4.960445, 19.850516], [2.016147, 7.241036, 20.485999], [6.046338, 1.376516, 0.319508], [7.381089, 3.623919, 0.963407], [6.046338, 5.844812, 1.54478], [7.386011, 0.031962, 2.203186], [6.046338, 2.217549, 2.867896], [7.390107, 4.549895, 3.498626], [6.046338, 6.713045, 4.012265], [7.387841, 2.650581, 5.103329], [7.391167, 5.441817, 15.502263], [0.678107, 1.38634, 14.408559], [7.390191, 3.547195, 13.870118], [0.672507, 5.883774, 13.26931], [7.389907, 8.067673, 12.594613], [0.672689, 2.255799, 11.940233], [7.389627, 4.503845, 11.350539], [0.672789, 6.721381, 10.708252], [7.389483, 0.884485, 10.064328], [0.672676, 3.160466, 9.454728], [7.389638, 5.380365, 8.801392], [0.672835, 7.598066, 8.167688], [7.389895, 1.790923, 7.581844], [0.673148, 4.032938, 6.918012], [7.389353, 6.213796, 6.234382], [0.671962, 0.502997, 5.672244]]}, "relaxed_by_dft_angstrom": {"symbols": ["Rh", "Rh", "Rh", "Rh", "Rh", "Rh", "Rh", "Rh", "Rh", "Rh", "Rh", "Rh", "Rh", "Rh", "Rh", "Rh", "Rh", "Rh", "Rh", "Rh", "Rh", "Rh", "Rh", "Rh", "Rh", "Rh", "Rh", "Rh", "Rh", "Rh", "Rh", "Rh", "Rh", "Rh", "Rh", "Rh", "Rh", "Rh", "Rh", "Rh", "Rh", "Rh", "Rh", "Rh", "Rh", "Rh", "Rh", "Rh", "Rh", "Rh", "Rh", "Rh", "Rh", "Rh", "Rh", "Rh", "Rh", "Rh", "Rh", "Rh", "Rh", "Rh", "Rh", "Rh", "Rh", "Rh", "Rh", "Rh", "Rh", "Rh", "Rh", "V", "Rh", "Rh", "Rh", "Rh", "Rh", "Rh", "Rh", "Rh", "Rh", "Rh", "Rh", "Rh", "Rh", "Rh", "Rh", "Rh", "Rh", "Rh", "Rh", "Rh", "Rh", "Rh", "Rh", "Rh"], "cell": [[8.060381, 0.0, 0.0], [0.0, 8.060381, 0.0], [0.0, 0.0, 20.782022]], "positions": [[3.354728, 7.593325, 16.06732], [4.710089, 1.895467, 16.605338], [3.35715, 4.060241, 17.324094], [4.704299, 6.316563, 17.979403], [3.335401, 0.482253, 18.582585], [4.712671, 2.697641, 19.196344], [3.344186, 4.95713, 19.851652], [4.646755, 7.213407, 20.457207], [0.690132, 1.361063, 0.310484], [2.016147, 3.595751, 0.958276], [0.690563, 5.862791, 1.525742], [2.016147, 0.024047, 2.178787], [0.673974, 2.225469, 2.868757], [2.016147, 4.551161, 3.464943], [0.676252, 6.704365, 4.014135], [2.016147, 2.661044, 5.101187], [2.016147, 5.427781, 15.502485], [3.354513, 1.386569, 14.410053], [2.016147, 3.553912, 13.85301], [3.358516, 5.881071, 13.269999], [2.016147, 8.065377, 12.59661], [3.359753, 2.255109, 11.939991], [2.016147, 4.503664, 11.345504], [3.359551, 6.721551, 10.709469], [2.016147, 0.885598, 10.063841], [3.359659, 3.160623, 9.453299], [2.016147, 5.38227, 8.801631], [3.358886, 7.601088, 8.166606], [2.016147, 1.791481, 7.578275], [3.359132, 4.037622, 6.918406], [2.016147, 6.22094, 6.234501], [3.36115, 0.509973, 5.662025], [6.046338, 7.59699, 16.069891], [7.382587, 1.895467, 16.605338], [6.046338, 4.068004, 17.323212], [7.388377, 6.316563, 17.979403], [6.046338, 0.498326, 18.567706], [7.380004, 2.697641, 19.196344], [6.046338, 4.945838, 19.845474], [7.445921, 7.213407, 20.457207], [3.342163, 1.361063, 0.310484], [4.71425, 3.621381, 0.966057], [3.341732, 5.862791, 1.525742], [4.706145, 0.028792, 2.198468], [3.358321, 2.225469, 2.868757], [4.704498, 4.549588, 3.48936], [3.356043, 6.704365, 4.014135], [4.705126, 2.660017, 5.104965], [4.699422, 5.439633, 15.502867], [6.046338, 1.381727, 14.400269], [4.702037, 3.544427, 13.86916], [6.046338, 5.879914, 13.273822], [4.702262, 8.064371, 12.595773], [6.046338, 2.256038, 11.939149], [4.703739, 4.502462, 11.350421], [6.046338, 6.721369, 10.712928], [4.703193, 0.884326, 10.064824], [6.046338, 3.161368, 9.453493], [4.702766, 5.383098, 8.801717], [6.046338, 7.60078, 8.167746], [4.70367, 1.790746, 7.581751], [6.046338, 4.037707, 6.922055], [4.703304, 6.219271, 6.237359], [6.046338, 0.505076, 5.66678], [0.677566, 7.593325, 16.06732], [2.016147, 1.87835, 16.642477], [0.675145, 4.060241, 17.324094], [2.016147, 6.32402, 18.009471], [0.696893, 0.482253, 18.582585], [2.016147, 2.719033, 19.200896], [0.688108, 4.95713, 19.851652], [2.016147, 7.238419, 20.490555], [6.046338, 1.373622, 0.316154], [7.378426, 3.621381, 0.966057], [6.046338, 5.851529, 1.540483], [7.386531, 0.028792, 2.198468], [6.046338, 2.212764, 2.872204], [7.388178, 4.549588, 3.48936], [6.046338, 6.706281, 4.014023], [7.387549, 2.660017, 5.104965], [7.393254, 5.439633, 15.502867], [0.677781, 1.386569, 14.410053], [7.390639, 3.544427, 13.86916], [0.673779, 5.881071, 13.269999], [7.390413, 8.064371, 12.595773], [0.672542, 2.255109, 11.939991], [7.388937, 4.502462, 11.350421], [0.672744, 6.721551, 10.709469], [7.389482, 0.884326, 10.064824], [0.672635, 3.160623, 9.453299], [7.38991, 5.383098, 8.801717], [0.673409, 7.601088, 8.166606], [7.389005, 1.790746, 7.581751], [0.673162, 4.037622, 6.918406], [7.389372, 6.219271, 6.237359], [0.671145, 0.509973, 5.662025]]}}, {"cell": "Σ9(221) tilt boundary with one V", "site": "in place of one Rh, 0.0 Å from site 5, with like sites only 2.69 Å apart, 12 neighbours at 2.60–2.70 Å and the next at 3.75", "energy_from_the_grain_eV": -0.043, "dft_version": "0.2.0", "k_mesh": [4, 4, 2], "energy_eV": -612359.9201017559, "stress_GPa": [[0.4898, -0.0, -0.0], [-0.0, -0.3424, 0.0174], [-0.0, 0.0174, -0.4792]], "total_site_moment_bohr_magnetons": 0.0, "start_made_by": "relaxation in the learned potential PET-OMat", "start_angstrom": {"symbols": ["Rh", "Rh", "Rh", "Rh", "Rh", "Rh", "Rh", "Rh", "Rh", "Rh", "Rh", "Rh", "Rh", "Rh", "Rh", "Rh", "Rh", "Rh", "Rh", "Rh", "Rh", "Rh", "Rh", "Rh", "Rh", "Rh", "Rh", "Rh", "Rh", "Rh", "Rh", "Rh", "Rh", "Rh", "Rh", "Rh", "Rh", "Rh", "Rh", "Rh", "Rh", "Rh", "Rh", "Rh", "Rh", "Rh", "Rh", "Rh", "Rh", "Rh", "Rh", "Rh", "Rh", "Rh", "Rh", "Rh", "Rh", "Rh", "Rh", "Rh", "Rh", "Rh", "Rh", "Rh", "Rh", "Rh", "Rh", "V", "Rh", "Rh", "Rh", "Rh", "Rh", "Rh", "Rh", "Rh", "Rh", "Rh", "Rh", "Rh", "Rh", "Rh", "Rh", "Rh", "Rh", "Rh", "Rh", "Rh", "Rh", "Rh", "Rh", "Rh", "Rh", "Rh", "Rh", "Rh"], "cell": [[8.060381, 0.0, 0.0], [0.0, 8.060381, 0.0], [0.0, 0.0, 20.782022]], "positions": [[3.358324, 7.566252, 16.06839], [4.709824, 1.846782, 16.636979], [3.342284, 4.075092, 17.33404], [4.643625, 6.295567, 17.970811], [3.342252, 0.464945, 18.549707], [4.711688, 2.726191, 19.200595], [3.339667, 4.941651, 19.825988], [4.708253, 7.197119, 20.451884], [0.676174, 1.363938, 0.31455], [2.016148, 3.582359, 0.95152], [0.676276, 5.832152, 1.542497], [2.016148, 0.027779, 2.217266], [0.673595, 2.200853, 2.884303], [2.016148, 4.546062, 3.459904], [0.67405, 6.706641, 4.016235], [2.016148, 2.672537, 5.108338], [2.016148, 5.435778, 15.518241], [3.354019, 1.405974, 14.413634], [2.016148, 3.55974, 13.858271], [3.35763, 5.895962, 13.278264], [2.016148, 8.081461, 12.598848], [3.359617, 2.267449, 11.940124], [2.016148, 4.519172, 11.351133], [3.359154, 6.736757, 10.715132], [2.016148, 0.897907, 10.065533], [3.359418, 3.173591, 9.456027], [2.016148, 5.395489, 8.80617], [3.359616, 7.613107, 8.170118], [2.016148, 1.803572, 7.580937], [3.359556, 4.049743, 6.922679], [2.016148, 6.233299, 6.244349], [3.359351, 0.514264, 5.664885], [6.046338, 7.587076, 16.070121], [7.382852, 1.846782, 16.636979], [6.046338, 4.053033, 17.319335], [7.449051, 6.295567, 17.970811], [6.046338, 0.481511, 18.562872], [7.380988, 2.726191, 19.200595], [6.046338, 4.923654, 19.842748], [7.384423, 7.197119, 20.451884], [3.356121, 1.363938, 0.31455], [4.706345, 3.572876, 0.973395], [3.356019, 5.832152, 1.542497], [4.699792, 0.018631, 2.197218], [3.3587, 2.200853, 2.884303], [4.701777, 4.550909, 3.472224], [3.358245, 6.706641, 4.016235], [4.703634, 2.669685, 5.108426], [4.70523, 5.424932, 15.506245], [6.046338, 1.399081, 14.408282], [4.704881, 3.558261, 13.853928], [6.046338, 5.897958, 13.276194], [4.702519, 8.081722, 12.599962], [6.046338, 2.268124, 11.939355], [4.703408, 4.518695, 11.348904], [6.046338, 6.736774, 10.71405], [4.702578, 0.898093, 10.066139], [6.046338, 3.173275, 9.45483], [4.703185, 5.395838, 8.805994], [6.046338, 7.613355, 8.170285], [4.70301, 1.803105, 7.581416], [6.046338, 4.049517, 6.921217], [4.702926, 6.232409, 6.242093], [6.046338, 0.513602, 5.665397], [0.673972, 7.566252, 16.06839], [2.016148, 1.8702, 16.629946], [0.690011, 4.075092, 17.33404], [2.016148, 6.327515, 17.940182], [0.690043, 0.464945, 18.549707], [2.016148, 2.698705, 19.192889], [0.692628, 4.941651, 19.825988], [2.016148, 7.187471, 20.416431], [6.046338, 1.35878, 0.312191], [7.386331, 3.572876, 0.973395], [6.046338, 5.829472, 1.544521], [7.392884, 0.018631, 2.197218], [6.046338, 2.211143, 2.876444], [7.390899, 4.550909, 3.472224], [6.046338, 6.70928, 4.01575], [7.389042, 2.669685, 5.108426], [7.387446, 5.424932, 15.506245], [0.678276, 1.405974, 14.413634], [7.387795, 3.558261, 13.853928], [0.674665, 5.895962, 13.278264], [7.390158, 8.081722, 12.599962], [0.672678, 2.267449, 11.940124], [7.389268, 4.518695, 11.348904], [0.673141, 6.736757, 10.715132], [7.390098, 0.898093, 10.066139], [0.672877, 3.173591, 9.456027], [7.389491, 5.395838, 8.805994], [0.67268, 7.613107, 8.170118], [7.389666, 1.803105, 7.581416], [0.672739, 4.049743, 6.922679], [7.38975, 6.232409, 6.242093], [0.672944, 0.514264, 5.664885]]}, "relaxed_by_dft_angstrom": {"symbols": ["Rh", "Rh", "Rh", "Rh", "Rh", "Rh", "Rh", "Rh", "Rh", "Rh", "Rh", "Rh", "Rh", "Rh", "Rh", "Rh", "Rh", "Rh", "Rh", "Rh", "Rh", "Rh", "Rh", "Rh", "Rh", "Rh", "Rh", "Rh", "Rh", "Rh", "Rh", "Rh", "Rh", "Rh", "Rh", "Rh", "Rh", "Rh", "Rh", "Rh", "Rh", "Rh", "Rh", "Rh", "Rh", "Rh", "Rh", "Rh", "Rh", "Rh", "Rh", "Rh", "Rh", "Rh", "Rh", "Rh", "Rh", "Rh", "Rh", "Rh", "Rh", "Rh", "Rh", "Rh", "Rh", "Rh", "Rh", "V", "Rh", "Rh", "Rh", "Rh", "Rh", "Rh", "Rh", "Rh", "Rh", "Rh", "Rh", "Rh", "Rh", "Rh", "Rh", "Rh", "Rh", "Rh", "Rh", "Rh", "Rh", "Rh", "Rh", "Rh", "Rh", "Rh", "Rh", "Rh"], "cell": [[8.060381, 0.0, 0.0], [0.0, 8.060381, 0.0], [0.0, 0.0, 20.782022]], "positions": [[3.35479, 7.566343, 16.070139], [4.711883, 1.848483, 16.63467], [3.341702, 4.068205, 17.330801], [4.646137, 6.294934, 17.9679], [3.345168, 0.464245, 18.548349], [4.713949, 2.725939, 19.20049], [3.340131, 4.940222, 19.818307], [4.704453, 7.194261, 20.448871], [0.676285, 1.36298, 0.313558], [2.016148, 3.581949, 0.95042], [0.676876, 5.830018, 1.539402], [2.016148, 0.025565, 2.222246], [0.673011, 2.199935, 2.883758], [2.016148, 4.542792, 3.454765], [0.673081, 6.701828, 4.017859], [2.016148, 2.676339, 5.107844], [2.016148, 5.441536, 15.518472], [3.355376, 1.402746, 14.414152], [2.016148, 3.564294, 13.861676], [3.359391, 5.894342, 13.278688], [2.016148, 8.081949, 12.601426], [3.359888, 2.270499, 11.943421], [2.016148, 4.518902, 11.353418], [3.358375, 6.737261, 10.717758], [2.016148, 0.899801, 10.068366], [3.35902, 3.174381, 9.456413], [2.016148, 5.397845, 8.806584], [3.359489, 7.615558, 8.171465], [2.016148, 1.804922, 7.580982], [3.35881, 4.053787, 6.922615], [2.016148, 6.238821, 6.245571], [3.359343, 0.516766, 5.661384], [6.046338, 7.583301, 16.064538], [7.380793, 1.848483, 16.63467], [6.046338, 4.050125, 17.319423], [7.446539, 6.294934, 17.9679], [6.046338, 0.479199, 18.559689], [7.378727, 2.725939, 19.20049], [6.046338, 4.929153, 19.841879], [7.388223, 7.194261, 20.448871], [3.35601, 1.36298, 0.313558], [4.706099, 3.570593, 0.973512], [3.355419, 5.830018, 1.539402], [4.698759, 0.016594, 2.199192], [3.359284, 2.199935, 2.883758], [4.70125, 4.548221, 3.466004], [3.359214, 6.701828, 4.017859], [4.704417, 2.67494, 5.109522], [4.701634, 5.428022, 15.506529], [6.046338, 1.399004, 14.406443], [4.705206, 3.554772, 13.857967], [6.046338, 5.898625, 13.280338], [4.703213, 8.080683, 12.600917], [6.046338, 2.26949, 11.937305], [4.703776, 4.517494, 11.350465], [6.046338, 6.735679, 10.717197], [4.702942, 0.89864, 10.066383], [6.046338, 3.173597, 9.454331], [4.703728, 5.397417, 8.807213], [6.046338, 7.616759, 8.171349], [4.702216, 1.804541, 7.581037], [6.046338, 4.052627, 6.921746], [4.703741, 6.237378, 6.24596], [6.046338, 0.516026, 5.661739], [0.677505, 7.566343, 16.070139], [2.016148, 1.868476, 16.630713], [0.690593, 4.068205, 17.330801], [2.016148, 6.334492, 17.956262], [0.687127, 0.464245, 18.548349], [2.016148, 2.697408, 19.192018], [0.692164, 4.940222, 19.818307], [2.016148, 7.185468, 20.412575], [6.046338, 1.357423, 0.311178], [7.386577, 3.570593, 0.973512], [6.046338, 5.829002, 1.541297], [7.393917, 0.016594, 2.199192], [6.046338, 2.204543, 2.880625], [7.391427, 4.548221, 3.466004], [6.046338, 6.703883, 4.017308], [7.388259, 2.67494, 5.109522], [7.391043, 5.428022, 15.506529], [0.67692, 1.402746, 14.414152], [7.38747, 3.554772, 13.857967], [0.672905, 5.894342, 13.278688], [7.389463, 8.080683, 12.600917], [0.672407, 2.270499, 11.943421], [7.3889, 4.517494, 11.350465], [0.67392, 6.737261, 10.717758], [7.389735, 0.89864, 10.066383], [0.673276, 3.174381, 9.456413], [7.388948, 5.397417, 8.807213], [0.672806, 7.615558, 8.171465], [7.39046, 1.804541, 7.581037], [0.673486, 4.053787, 6.922615], [7.388936, 6.237378, 6.24596], [0.672952, 0.516766, 5.661384]]}}, {"cell": "Σ9(221) tilt boundary with one V", "site": "in place of one Rh, 0.0 Å from site 1, with like sites only 2.69 Å apart, 10 neighbours at 2.35–2.67 Å and the next at 3.66", "energy_from_the_grain_eV": -0.016, "dft_version": "0.2.0", "k_mesh": [4, 4, 2], "energy_eV": -612359.8847700426, "stress_GPa": [[0.376, -0.0, 0.0], [-0.0, -0.2157, 0.2536], [0.0, 0.2536, 0.1711]], "total_site_moment_bohr_magnetons": 0.0, "start_made_by": "relaxation in the learned potential PET-OMat", "start_angstrom": {"symbols": ["Rh", "Rh", "Rh", "Rh", "Rh", "Rh", "Rh", "Rh", "Rh", "Rh", "Rh", "Rh", "Rh", "Rh", "Rh", "Rh", "V", "Rh", "Rh", "Rh", "Rh", "Rh", "Rh", "Rh", "Rh", "Rh", "Rh", "Rh", "Rh", "Rh", "Rh", "Rh", "Rh", "Rh", "Rh", "Rh", "Rh", "Rh", "Rh", "Rh", "Rh", "Rh", "Rh", "Rh", "Rh", "Rh", "Rh", "Rh", "Rh", "Rh", "Rh", "Rh", "Rh", "Rh", "Rh", "Rh", "Rh", "Rh", "Rh", "Rh", "Rh", "Rh", "Rh", "Rh", "Rh", "Rh", "Rh", "Rh", "Rh", "Rh", "Rh", "Rh", "Rh", "Rh", "Rh", "Rh", "Rh", "Rh", "Rh", "Rh", "Rh", "Rh", "Rh", "Rh", "Rh", "Rh", "Rh", "Rh", "Rh", "Rh", "Rh", "Rh", "Rh", "Rh", "Rh", "Rh"], "cell": [[8.060381, 0.0, 0.0], [0.0, 8.060381, 0.0], [0.0, 0.0, 20.782022]], "positions": [[3.341499, 7.508432, 15.976], [4.715149, 1.854975, 16.64216], [3.336345, 4.04071, 17.282653], [4.70453, 6.27678, 17.951475], [3.357224, 0.46361, 18.535232], [4.70737, 2.673479, 19.210369], [3.356805, 4.910853, 19.82982], [4.700389, 7.187154, 20.441446], [0.674522, 1.351624, 0.321273], [2.016148, 3.57282, 0.944819], [0.672002, 5.82174, 1.5403], [2.016148, 0.00501, 2.191645], [0.673645, 2.192144, 2.883083], [2.016148, 4.540062, 3.454671], [0.674353, 6.69888, 4.020285], [2.016148, 2.679766, 5.109616], [2.016148, 5.398242, 15.494689], [3.360728, 1.41184, 14.417806], [2.016148, 3.602752, 13.967616], [3.353127, 5.953476, 13.355235], [2.016148, 8.112698, 12.591553], [3.357744, 2.285421, 11.938005], [2.016148, 4.543981, 11.394959], [3.35584, 6.754844, 10.718905], [2.016148, 0.918198, 10.069083], [3.356512, 3.197057, 9.466305], [2.016148, 5.410667, 8.81822], [3.35953, 7.629162, 8.174241], [2.016148, 1.821165, 7.584916], [3.359374, 4.063535, 6.925768], [2.016148, 6.247282, 6.255014], [3.3593, 0.520716, 5.667948], [6.046338, 7.550156, 16.001736], [7.377527, 1.854975, 16.64216], [6.046338, 4.020085, 17.315979], [7.388146, 6.27678, 17.951475], [6.046338, 0.461136, 18.538832], [7.385306, 2.673479, 19.210369], [6.046338, 4.911667, 19.836793], [7.392287, 7.187154, 20.441446], [3.357773, 1.351624, 0.321273], [4.701637, 3.573714, 0.955238], [3.360293, 5.82174, 1.5403], [4.705662, 0.010695, 2.196301], [3.35865, 2.192144, 2.883083], [4.703056, 4.542691, 3.46004], [3.357942, 6.69888, 4.020285], [4.702395, 2.679265, 5.110399], [4.686311, 5.3765, 15.517238], [6.046338, 1.423705, 14.414864], [4.699644, 3.566691, 13.83981], [6.046338, 5.931506, 13.309224], [4.704963, 8.103588, 12.599291], [6.046338, 2.288889, 11.93958], [4.700528, 4.543326, 11.36386], [6.046338, 6.751041, 10.721751], [4.701322, 0.915396, 10.069946], [6.046338, 3.192999, 9.46094], [4.702399, 5.412001, 8.812872], [6.046338, 7.634376, 8.183759], [4.702796, 1.822471, 7.586018], [6.046338, 4.063788, 6.92395], [4.704046, 6.24745, 6.249665], [6.046338, 0.521742, 5.66919], [0.690796, 7.508432, 15.976], [2.016148, 1.830802, 16.629447], [0.69595, 4.04071, 17.282653], [2.016148, 6.280779, 17.922279], [0.675071, 0.46361, 18.535232], [2.016148, 2.680063, 19.180879], [0.67549, 4.910853, 19.82982], [2.016148, 7.194484, 20.456947], [6.046338, 1.352292, 0.313641], [7.39104, 3.573714, 0.955238], [6.046338, 5.823733, 1.542025], [7.387015, 0.010695, 2.196301], [6.046338, 2.194436, 2.883693], [7.38962, 4.542691, 3.46004], [6.046338, 6.702294, 4.018841], [7.390281, 2.679265, 5.110399], [7.406365, 5.3765, 15.517238], [0.671567, 1.41184, 14.417806], [7.393032, 3.566691, 13.83981], [0.679168, 5.953476, 13.355235], [7.387713, 8.103588, 12.599291], [0.674552, 2.285421, 11.938005], [7.392148, 4.543326, 11.36386], [0.676455, 6.754844, 10.718905], [7.391354, 0.915396, 10.069946], [0.675783, 3.197057, 9.466305], [7.390277, 5.412001, 8.812872], [0.672765, 7.629162, 8.174241], [7.38988, 1.822471, 7.586018], [0.672921, 4.063535, 6.925768], [7.38863, 6.24745, 6.249665], [0.672995, 0.520716, 5.667948]]}, "relaxed_by_dft_angstrom": {"symbols": ["Rh", "Rh", "Rh", "Rh", "Rh", "Rh", "Rh", "Rh", "Rh", "Rh", "Rh", "Rh", "Rh", "Rh", "Rh", "Rh", "V", "Rh", "Rh", "Rh", "Rh", "Rh", "Rh", "Rh", "Rh", "Rh", "Rh", "Rh", "Rh", "Rh", "Rh", "Rh", "Rh", "Rh", "Rh", "Rh", "Rh", "Rh", "Rh", "Rh", "Rh", "Rh", "Rh", "Rh", "Rh", "Rh", "Rh", "Rh", "Rh", "Rh", "Rh", "Rh", "Rh", "Rh", "Rh", "Rh", "Rh", "Rh", "Rh", "Rh", "Rh", "Rh", "Rh", "Rh", "Rh", "Rh", "Rh", "Rh", "Rh", "Rh", "Rh", "Rh", "Rh", "Rh", "Rh", "Rh", "Rh", "Rh", "Rh", "Rh", "Rh", "Rh", "Rh", "Rh", "Rh", "Rh", "Rh", "Rh", "Rh", "Rh", "Rh", "Rh", "Rh", "Rh", "Rh", "Rh"], "cell": [[8.060381, 0.0, 0.0], [0.0, 8.060381, 0.0], [0.0, 0.0, 20.782022]], "positions": [[3.343577, 7.51217, 15.98332], [4.719167, 1.857047, 16.634836], [3.333646, 4.038212, 17.269296], [4.701013, 6.271225, 17.950794], [3.357592, 0.467924, 18.532006], [4.706132, 2.673905, 19.203028], [3.356252, 4.909275, 19.82347], [4.698649, 7.18763, 20.441138], [0.674418, 1.35178, 0.317804], [2.016148, 3.572459, 0.940896], [0.671821, 5.820351, 1.537263], [2.016148, 0.004512, 2.195045], [0.673983, 2.18993, 2.884344], [2.016148, 4.538336, 3.449462], [0.674843, 6.696933, 4.020933], [2.016148, 2.684647, 5.111639], [2.016148, 5.422101, 15.485386], [3.358743, 1.412152, 14.416384], [2.016148, 3.608013, 13.990235], [3.355291, 5.946127, 13.352606], [2.016148, 8.101992, 12.597965], [3.35554, 2.28516, 11.938351], [2.016148, 4.538685, 11.402108], [3.35643, 6.750001, 10.723438], [2.016148, 0.914085, 10.07475], [3.356719, 3.196109, 9.468008], [2.016148, 5.411914, 8.821936], [3.358336, 7.629867, 8.174409], [2.016148, 1.821377, 7.588029], [3.359542, 4.067383, 6.927423], [2.016148, 6.251006, 6.257667], [3.358788, 0.52451, 5.666347], [6.046338, 7.558037, 16.019872], [7.373509, 1.857047, 16.634836], [6.046338, 4.026315, 17.3189], [7.391663, 6.271225, 17.950794], [6.046338, 0.46057, 18.537649], [7.386544, 2.673905, 19.203028], [6.046338, 4.911469, 19.835542], [7.394027, 7.18763, 20.441138], [3.357877, 1.35178, 0.317804], [4.701451, 3.57195, 0.954719], [3.360474, 5.820351, 1.537263], [4.705988, 0.010827, 2.19683], [3.358313, 2.18993, 2.884344], [4.70287, 4.542823, 3.458533], [3.357452, 6.696933, 4.020933], [4.702034, 2.683405, 5.11153], [4.685038, 5.386816, 15.51507], [6.046338, 1.415948, 14.413551], [4.7008, 3.561022, 13.844632], [6.046338, 5.925982, 13.305304], [4.703339, 8.098784, 12.602306], [6.046338, 2.289034, 11.943294], [4.698071, 4.538215, 11.365436], [6.046338, 6.746122, 10.723855], [4.702108, 0.913511, 10.072815], [6.046338, 3.189672, 9.461851], [4.703175, 5.411864, 8.814223], [6.046338, 7.635519, 8.184154], [4.703188, 1.823669, 7.586394], [6.046338, 4.070104, 6.92411], [4.703685, 6.250654, 6.250227], [6.046338, 0.524756, 5.667324], [0.688719, 7.51217, 15.98332], [2.016148, 1.834243, 16.62669], [0.698649, 4.038212, 17.269296], [2.016148, 6.282435, 17.917951], [0.674704, 0.467924, 18.532006], [2.016148, 2.68331, 19.177107], [0.676043, 4.909275, 19.82347], [2.016148, 7.193574, 20.453608], [6.046338, 1.348103, 0.311427], [7.391226, 3.57195, 0.954719], [6.046338, 5.821713, 1.539509], [7.386689, 0.010827, 2.19683], [6.046338, 2.193294, 2.887902], [7.389806, 4.542823, 3.458533], [6.046338, 6.70127, 4.018578], [7.390642, 2.683405, 5.11153], [7.407639, 5.386816, 15.51507], [0.673552, 1.412152, 14.416384], [7.391876, 3.561022, 13.844632], [0.677005, 5.946127, 13.352606], [7.389337, 8.098784, 12.602306], [0.676755, 2.28516, 11.938351], [7.394606, 4.538215, 11.365436], [0.675865, 6.750001, 10.723438], [7.390568, 0.913511, 10.072815], [0.675576, 3.196109, 9.468008], [7.389501, 5.411864, 8.814223], [0.673959, 7.629867, 8.174409], [7.389488, 1.823669, 7.586394], [0.672753, 4.067383, 6.927423], [7.388992, 6.250654, 6.250227], [0.673507, 0.52451, 5.666347]]}}, {"cell": "clean Σ5(100) twist boundary", "k_mesh": [4, 4, 2], "energy_eV": -641516.1895458375, "stress_GPa": [[0.8023, 0.0, -0.0], [0.0, 0.8023, -0.0], [-0.0, -0.0, -0.1472]], "total_site_moment_bohr_magnetons": 0.0, "start_made_by": "relaxation in the learned potential PET-OMat", "start_angstrom": {"symbols": ["Rh", "Rh", "Rh", "Rh", "Rh", "Rh", "Rh", "Rh", "Rh", "Rh", "Rh", "Rh", "Rh", "Rh", "Rh", "Rh", "Rh", "Rh", "Rh", "Rh", "Rh", "Rh", "Rh", "Rh", "Rh", "Rh", "Rh", "Rh", "Rh", "Rh", "Rh", "Rh", "Rh", "Rh", "Rh", "Rh", "Rh", "Rh", "Rh", "Rh", "Rh", "Rh", "Rh", "Rh", "Rh", "Rh", "Rh", "Rh", "Rh", "Rh", "Rh", "Rh", "Rh", "Rh", "Rh", "Rh", "Rh", "Rh", "Rh", "Rh", "Rh", "Rh", "Rh", "Rh", "Rh", "Rh", "Rh", "Rh", "Rh", "Rh", "Rh", "Rh", "Rh", "Rh", "Rh", "Rh", "Rh", "Rh", "Rh", "Rh", "Rh", "Rh", "Rh", "Rh", "Rh", "Rh", "Rh", "Rh", "Rh", "Rh", "Rh", "Rh", "Rh", "Rh", "Rh", "Rh", "Rh", "Rh", "Rh", "Rh"], "cell": [[8.060381, -2.686794, 0.0], [2.686794, 8.060381, 0.0], [0.0, 0.0, 19.503282]], "positions": [[8.083359, 2.701958, 15.791338], [2.668111, 2.695696, 15.791338], [2.692072, 5.36479, 15.791338], [8.062528, -2.67476, 15.519738], [8.059397, 0.032864, 15.791338], [9.422802, 4.045449, 17.599945], [4.035563, 4.025347, 17.599945], [6.715907, 1.372307, 17.599945], [1.328668, 1.352205, 17.599945], [1.345544, 4.042224, 17.627482], [0.002148, 0.012033, 0.010569], [8.048191, 0.004111, 0.010569], [8.054606, 2.713164, 0.010569], [2.696864, 2.68449, 0.010569], [2.703279, 5.393543, 0.010569], [1.328668, 1.352205, 1.924476], [1.345544, 4.042224, 1.896938], [9.422802, 4.045449, 1.924476], [4.035563, 4.025347, 1.924476], [6.715907, 1.372307, 1.924476], [2.668111, 2.695696, 3.733082], [2.692072, 5.36479, 3.733082], [5.375735, 2.698827, 4.004682], [8.059397, 0.032864, 3.733082], [8.083359, 2.701958, 3.733082], [2.972624, 6.206444, 13.484723], [7.778846, -0.80879, 13.484723], [7.241705, 2.98251, 13.484723], [9.405925, 1.35543, 13.756323], [3.509765, 2.415144, 13.484723], [7.537876, 1.098317, 11.676117], [1.602657, 2.174174, 11.676117], [9.148812, 3.22348, 11.676117], [3.213594, 4.299337, 11.676117], [5.375735, 2.698827, 11.64858], [9.405925, 1.35543, 9.76221], [3.480039, 2.423431, 9.76221], [2.964337, 6.176718, 9.76221], [7.787133, -0.779064, 9.76221], [7.271431, 2.974223, 9.76221], [3.213594, 4.299337, 7.848304], [8.062528, -2.67476, 7.875841], [7.537876, 1.098317, 7.848304], [1.602657, 2.174174, 7.848304], [9.148812, 3.22348, 7.848304], [7.778846, -0.80879, 6.039697], [7.241705, 2.98251, 6.039697], [9.405925, 1.35543, 5.768097], [3.509765, 2.415144, 6.039697], [2.972624, 6.206444, 6.039697], [2.709772, 0.015165, 15.791338], [8.041698, 5.382489, 15.791338], [5.378866, -0.008797, 15.791338], [5.375735, 2.698827, 15.519738], [5.372603, 5.406451, 15.791338], [4.049214, 1.358655, 17.599945], [6.722357, -1.34824, 17.599945], [4.029113, 6.745894, 17.599945], [6.702255, 4.038999, 17.599945], [4.032338, -1.331364, 17.627482], [5.375735, 2.698827, 0.010569], [5.361397, 5.377698, 0.010569], [2.681018, 0.026371, 0.010569], [8.070451, 5.371283, 0.010569], [5.390072, 0.019956, 0.010569], [6.702255, 4.038999, 1.924476], [4.032338, -1.331364, 1.896938], [4.049214, 1.358655, 1.924476], [6.722357, -1.34824, 1.924476], [4.029113, 6.745894, 1.924476], [8.041698, 5.382489, 3.733082], [5.378866, -0.008797, 3.733082], [8.062528, -2.67476, 4.004682], [5.372603, 5.406451, 3.733082], [2.709772, 0.015165, 3.733082], [5.659418, 0.832857, 13.484723], [5.092052, 4.564797, 13.484723], [1.868117, 0.295716, 13.484723], [4.032338, -1.331364, 13.756323], [8.883352, 5.101938, 13.484723], [4.851082, 6.471904, 11.676117], [6.976245, 4.860968, 11.676117], [3.775225, 0.536686, 11.676117], [5.900388, -1.07425, 11.676117], [8.062528, -2.67476, 11.64858], [4.032338, -1.331364, 9.76221], [8.853626, 5.110225, 9.76221], [5.65113, 0.803131, 9.76221], [5.100339, 4.594523, 9.76221], [1.897844, 0.287429, 9.76221], [5.900388, -1.07425, 7.848304], [5.375735, 2.698827, 7.875841], [4.851082, 6.471904, 7.848304], [6.976245, 4.860968, 7.848304], [3.775225, 0.536686, 7.848304], [5.092052, 4.564797, 6.039697], [1.868117, 0.295716, 6.039697], [4.032338, -1.331364, 5.768097], [8.883352, 5.101938, 6.039697], [5.659418, 0.832857, 6.039697]]}, "relaxed_by_dft_angstrom": {"symbols": ["Rh", "Rh", "Rh", "Rh", "Rh", "Rh", "Rh", "Rh", "Rh", "Rh", "Rh", "Rh", "Rh", "Rh", "Rh", "Rh", "Rh", "Rh", "Rh", "Rh", "Rh", "Rh", "Rh", "Rh", "Rh", "Rh", "Rh", "Rh", "Rh", "Rh", "Rh", "Rh", "Rh", "Rh", "Rh", "Rh", "Rh", "Rh", "Rh", "Rh", "Rh", "Rh", "Rh", "Rh", "Rh", "Rh", "Rh", "Rh", "Rh", "Rh", "Rh", "Rh", "Rh", "Rh", "Rh", "Rh", "Rh", "Rh", "Rh", "Rh", "Rh", "Rh", "Rh", "Rh", "Rh", "Rh", "Rh", "Rh", "Rh", "Rh", "Rh", "Rh", "Rh", "Rh", "Rh", "Rh", "Rh", "Rh", "Rh", "Rh", "Rh", "Rh", "Rh", "Rh", "Rh", "Rh", "Rh", "Rh", "Rh", "Rh", "Rh", "Rh", "Rh", "Rh", "Rh", "Rh", "Rh", "Rh", "Rh", "Rh"], "cell": [[8.060381, -2.686794, 0.0], [2.686794, 8.060381, 0.0], [0.0, 0.0, 19.503282]], "positions": [[8.09272, 2.694908, 15.78222], [2.65875, 2.702746, 15.78222], [2.685023, 5.35543, 15.78222], [8.062528, -2.674761, 15.528626], [8.066447, 0.042224, 15.78222], [9.417969, 4.045945, 17.601695], [4.03606, 4.030181, 17.601695], [6.71541, 1.367473, 17.601695], [1.333501, 1.351709, 17.601695], [1.345544, 4.042224, 17.639641], [0.002147, 0.012033, 0.010569], [8.04953, 7.3e-05, 0.010569], [8.050569, 2.711825, 0.010569], [2.700901, 2.685829, 0.010569], [2.701939, 5.397581, 0.010569], [1.333501, 1.351709, 1.922726], [1.345544, 4.042224, 1.884779], [9.417969, 4.045945, 1.922726], [4.03606, 4.030181, 1.922726], [6.71541, 1.367473, 1.922726], [2.65875, 2.702746, 3.7422], [2.685023, 5.35543, 3.7422], [5.375735, 2.698827, 3.995795], [8.066447, 0.042224, 3.7422], [8.09272, 2.694908, 3.7422], [2.9726, 6.218163, 13.493841], [7.778869, -0.820509, 13.493841], [7.229986, 2.982486, 13.493841], [9.405925, 1.35543, 13.747436], [3.521483, 2.415168, 13.493841], [7.535373, 1.094152, 11.674367], [1.606822, 2.171672, 11.674367], [9.144648, 3.225982, 11.674367], [3.216097, 4.303502, 11.674367], [5.375735, 2.698827, 11.63642], [9.405925, 1.35543, 9.76221], [3.477612, 2.426925, 9.76221], [2.960843, 6.174292, 9.76221], [7.790626, -0.776638, 9.76221], [7.273857, 2.970729, 9.76221], [3.216097, 4.303502, 7.850054], [8.062528, -2.674761, 7.888], [7.535373, 1.094152, 7.850054], [1.606822, 2.171672, 7.850054], [9.144648, 3.225982, 7.850054], [7.778869, -0.820509, 6.030579], [7.229986, 2.982486, 6.030579], [9.405925, 1.35543, 5.776985], [3.521483, 2.415168, 6.030579], [2.9726, 6.218163, 6.030579], [2.719132, 0.008115, 15.78222], [8.032337, 5.389539, 15.78222], [5.371816, -0.018158, 15.78222], [5.375735, 2.698827, 15.528626], [5.379654, 5.415812, 15.78222], [4.044381, 1.359152, 17.601695], [6.722853, -1.343407, 17.601695], [4.028616, 6.741061, 17.601695], [6.707088, 4.038502, 17.601695], [4.032338, -1.331364, 17.639641], [5.375735, 2.698827, 0.010569], [5.362737, 5.373661, 0.010569], [2.676981, 0.025032, 0.010569], [8.074489, 5.372622, 0.010569], [5.388733, 0.023993, 0.010569], [6.707088, 4.038502, 1.922726], [4.032338, -1.331364, 1.884779], [4.044381, 1.359152, 1.922726], [6.722853, -1.343407, 1.922726], [4.028616, 6.741061, 1.922726], [8.032337, 5.389539, 3.7422], [5.371816, -0.018158, 3.7422], [8.062528, -2.674761, 3.995795], [5.379654, 5.415812, 3.7422], [2.719132, 0.008115, 3.7422], [5.659394, 0.844576, 13.493841], [5.092076, 4.553078, 13.493841], [1.856399, 0.295693, 13.493841], [4.032338, -1.331364, 13.747436], [8.895071, 5.101961, 13.493841], [4.84858, 6.46774, 11.674367], [6.98041, 4.858465, 11.674367], [3.77106, 0.539189, 11.674367], [5.90289, -1.070086, 11.674367], [8.062528, -2.674761, 11.63642], [4.032338, -1.331364, 9.76221], [8.8512, 5.113719, 9.76221], [5.647637, 0.800705, 9.76221], [5.103833, 4.596949, 9.76221], [1.90027, 0.283935, 9.76221], [5.90289, -1.070086, 7.850054], [5.375735, 2.698827, 7.888], [4.84858, 6.46774, 7.850054], [6.98041, 4.858465, 7.850054], [3.77106, 0.539189, 7.850054], [5.092076, 4.553078, 6.030579], [1.856399, 0.295693, 6.030579], [4.032338, -1.331364, 5.776985], [8.895071, 5.101961, 6.030579], [5.659394, 0.844576, 6.030579]]}}, {"cell": "Σ5(100) twist boundary with one V", "site": "in place of one Rh, 0.1 Å from site 3, with like sites only 2.67 Å apart, 12 neighbours at 2.56–2.73 Å and the next at 3.76", "energy_from_the_grain_eV": -0.166, "dft_version": "0.2.0", "k_mesh": [4, 4, 2], "energy_eV": -638019.8414010535, "stress_GPa": [[0.9682, -0.0128, 0.0066], [-0.0128, 0.9263, -0.1065], [0.0066, -0.1065, 0.1648]], "total_site_moment_bohr_magnetons": 0.0, "start_made_by": "relaxation in the learned potential PET-OMat", "start_angstrom": {"symbols": ["Rh", "Rh", "Rh", "Rh", "Rh", "Rh", "Rh", "Rh", "Rh", "Rh", "Rh", "Rh", "Rh", "Rh", "Rh", "Rh", "Rh", "V", "Rh", "Rh", "Rh", "Rh", "Rh", "Rh", "Rh", "Rh", "Rh", "Rh", "Rh", "Rh", "Rh", "Rh", "Rh", "Rh", "Rh", "Rh", "Rh", "Rh", "Rh", "Rh", "Rh", "Rh", "Rh", "Rh", "Rh", "Rh", "Rh", "Rh", "Rh", "Rh", "Rh", "Rh", "Rh", "Rh", "Rh", "Rh", "Rh", "Rh", "Rh", "Rh", "Rh", "Rh", "Rh", "Rh", "Rh", "Rh", "Rh", "Rh", "Rh", "Rh", "Rh", "Rh", "Rh", "Rh", "Rh", "Rh", "Rh", "Rh", "Rh", "Rh", "Rh", "Rh", "Rh", "Rh", "Rh", "Rh", "Rh", "Rh", "Rh", "Rh", "Rh", "Rh", "Rh", "Rh", "Rh", "Rh", "Rh", "Rh", "Rh", "Rh"], "cell": [[8.060381, -2.686794, 0.0], [2.686794, 8.060381, 0.0], [0.0, 0.0, 19.503282]], "positions": [[8.094609, 2.688954, 15.790039], [2.656088, 2.689762, 15.788264], [2.689621, 5.347318, 15.786763], [8.065808, -2.678564, 15.539789], [8.071336, 0.037375, 15.788348], [9.422406, 4.039423, 17.605997], [4.050106, 4.015974, 17.599217], [6.712018, 1.351819, 17.600694], [1.342065, 1.352461, 17.605773], [1.350929, 4.038344, 17.65041], [-0.004686, -0.011419, 0.029194], [8.054081, -0.007443, 0.020905], [8.072197, 2.721118, 0.035267], [2.702926, 2.67558, 0.01786], [2.687665, 5.404568, 0.037126], [1.335996, 1.325088, 1.926091], [1.349254, 4.066471, 1.884826], [9.425713, 4.019822, 1.988735], [4.024591, 4.026625, 1.932038], [6.721227, 1.375992, 1.927268], [2.651963, 2.686076, 3.742815], [2.677272, 5.350578, 3.739275], [5.377057, 2.708389, 3.998365], [8.075344, 0.027618, 3.732505], [8.096924, 2.676772, 3.72907], [2.969151, 6.230944, 13.500038], [7.775376, -0.808599, 13.497352], [7.226705, 2.996204, 13.502476], [9.403841, 1.365101, 13.752259], [3.519082, 2.431181, 13.495841], [7.531718, 1.107887, 11.678983], [1.604506, 2.186063, 11.678668], [9.141623, 3.240112, 11.678992], [3.212387, 4.318258, 11.67821], [5.373969, 2.71363, 11.639995], [9.402441, 1.372142, 9.764986], [3.474911, 2.441959, 9.764405], [2.958027, 6.191263, 9.765072], [7.787402, -0.760105, 9.764719], [7.271866, 2.984392, 9.7646], [3.211826, 4.320365, 7.851161], [8.059228, -2.655925, 7.886605], [7.531335, 1.111134, 7.850301], [1.602942, 2.18884, 7.851353], [9.142426, 3.242329, 7.849866], [7.77596, -0.805002, 6.030679], [7.227879, 3.008819, 6.033118], [9.397175, 1.36882, 5.77476], [3.519543, 2.434298, 6.033777], [2.967807, 6.235933, 6.030202], [2.725214, -0.004257, 15.788923], [8.036723, 5.384611, 15.79057], [5.379382, -0.020184, 15.786234], [5.371849, 2.700366, 15.536063], [5.383784, 5.409171, 15.787862], [4.045671, 1.351298, 17.60965], [6.728439, -1.351897, 17.612042], [4.030437, 6.731202, 17.612189], [6.714712, 4.030078, 17.612737], [4.027739, -1.332893, 17.64216], [5.380388, 2.693526, 0.014834], [5.361936, 5.367702, 0.020069], [2.682231, 0.010193, 0.021025], [8.092118, 5.351307, 0.023555], [5.399219, 0.014148, 0.016734], [6.74206, 4.034568, 1.922606], [4.061722, -1.347287, 1.890512], [4.050878, 1.348897, 1.929729], [6.733104, -1.399364, 1.930072], [3.991057, 6.73347, 1.937857], [8.051645, 5.365498, 3.723258], [5.388432, -0.029158, 3.74686], [8.059541, -2.690862, 3.957848], [5.391224, 5.413966, 3.742133], [2.732664, -0.008457, 3.746077], [5.655335, 0.858266, 13.498638], [5.089939, 4.567341, 13.495575], [1.855383, 0.309948, 13.503076], [4.035132, -1.32015, 13.755733], [8.892774, 5.115844, 13.496825], [4.844584, 6.482657, 11.678931], [6.978402, 4.871797, 11.678249], [3.76829, 0.553841, 11.678474], [5.899523, -1.056762, 11.677701], [8.059902, -2.659906, 11.640826], [4.029107, -1.315539, 9.767029], [8.849403, 5.128646, 9.765023], [5.643085, 0.816521, 9.764509], [5.101149, 4.613352, 9.766262], [1.896856, 0.299645, 9.767068], [5.900153, -1.053699, 7.84934], [5.373678, 2.717759, 7.890999], [4.842879, 6.483667, 7.853881], [6.979917, 4.877296, 7.852914], [3.768048, 0.55738, 7.853773], [5.089571, 4.569981, 6.034319], [1.856078, 0.313101, 6.034164], [4.019529, -1.305848, 5.802286], [8.893261, 5.120443, 6.027536], [5.656211, 0.864113, 6.029059]]}, "relaxed_by_dft_angstrom": {"symbols": ["Rh", "Rh", "Rh", "Rh", "Rh", "Rh", "Rh", "Rh", "Rh", "Rh", "Rh", "Rh", "Rh", "Rh", "Rh", "Rh", "Rh", "V", "Rh", "Rh", "Rh", "Rh", "Rh", "Rh", "Rh", "Rh", "Rh", "Rh", "Rh", "Rh", "Rh", "Rh", "Rh", "Rh", "Rh", "Rh", "Rh", "Rh", "Rh", "Rh", "Rh", "Rh", "Rh", "Rh", "Rh", "Rh", "Rh", "Rh", "Rh", "Rh", "Rh", "Rh", "Rh", "Rh", "Rh", "Rh", "Rh", "Rh", "Rh", "Rh", "Rh", "Rh", "Rh", "Rh", "Rh", "Rh", "Rh", "Rh", "Rh", "Rh", "Rh", "Rh", "Rh", "Rh", "Rh", "Rh", "Rh", "Rh", "Rh", "Rh", "Rh", "Rh", "Rh", "Rh", "Rh", "Rh", "Rh", "Rh", "Rh", "Rh", "Rh", "Rh", "Rh", "Rh", "Rh", "Rh", "Rh", "Rh", "Rh", "Rh"], "cell": [[8.060381, -2.686794, 0.0], [2.686794, 8.060381, 0.0], [0.0, 0.0, 19.503282]], "positions": [[8.089988, 2.686352, 15.791402], [2.658536, 2.68575, 15.787628], [2.691409, 5.346333, 15.787274], [8.067589, -2.678562, 15.5465], [8.071045, 0.034554, 15.79144], [9.421326, 4.037846, 17.609584], [4.051175, 4.014819, 17.599801], [6.711826, 1.347758, 17.602402], [1.342273, 1.352972, 17.605214], [1.351894, 4.039843, 17.649242], [-0.007314, -0.016552, 0.034054], [8.053727, -0.011385, 0.022048], [8.072171, 2.719704, 0.034718], [2.699386, 2.671833, 0.018298], [2.683659, 5.402708, 0.03691], [1.328415, 1.324769, 1.928855], [1.34556, 4.068453, 1.888566], [9.436236, 4.018702, 2.00132], [4.022353, 4.024729, 1.929419], [6.724124, 1.374811, 1.924318], [2.655712, 2.684218, 3.742145], [2.677145, 5.350026, 3.739952], [5.379158, 2.702841, 3.98724], [8.072051, 0.029122, 3.734533], [8.093822, 2.683207, 3.72413], [2.968179, 6.231447, 13.501783], [7.776422, -0.805973, 13.497992], [7.229013, 2.9974, 13.501717], [9.404019, 1.367777, 13.75054], [3.517887, 2.435597, 13.494411], [7.531321, 1.109387, 11.678492], [1.604939, 2.187145, 11.677435], [9.141955, 3.242728, 11.677468], [3.213019, 4.320703, 11.678079], [5.373946, 2.715493, 11.640664], [9.402803, 1.373886, 9.764814], [3.474613, 2.443305, 9.763457], [2.958722, 6.1921, 9.763731], [7.787859, -0.757825, 9.76465], [7.271233, 2.987299, 9.763563], [3.212809, 4.319566, 7.850597], [8.058521, -2.653306, 7.885133], [7.532198, 1.116128, 7.848177], [1.601404, 2.189631, 7.850655], [9.144343, 3.244063, 7.849084], [7.776726, -0.801703, 6.031594], [7.231954, 3.013918, 6.031091], [9.400078, 1.369686, 5.78196], [3.519506, 2.434213, 6.032228], [2.968681, 6.234855, 6.029909], [2.725589, -0.004519, 15.790064], [8.036818, 5.383962, 15.793657], [5.380553, -0.019067, 15.78607], [5.371575, 2.699009, 15.535687], [5.382838, 5.406036, 15.790627], [4.044867, 1.34826, 17.611388], [6.727792, -1.356311, 17.613309], [4.027182, 6.73104, 17.612955], [6.716162, 4.026926, 17.615644], [4.024647, -1.333949, 17.640948], [5.380306, 2.692794, 0.015678], [5.358509, 5.367215, 0.020848], [2.679759, 0.006349, 0.024732], [8.093268, 5.347037, 0.025334], [5.40195, 0.010321, 0.018062], [6.741653, 4.034702, 1.921634], [4.062411, -1.351661, 1.891664], [4.049796, 1.345525, 1.92729], [6.735126, -1.403907, 1.931965], [3.987718, 6.72827, 1.937888], [8.051103, 5.363277, 3.722343], [5.386785, -0.029439, 3.745098], [8.060357, -2.693064, 3.951889], [5.389781, 5.407053, 3.740548], [2.730536, -0.010174, 3.744686], [5.653758, 0.859055, 13.498708], [5.090254, 4.57275, 13.495417], [1.859046, 0.311951, 13.503269], [4.036905, -1.317418, 13.748719], [8.891746, 5.118138, 13.498025], [4.844472, 6.484743, 11.679159], [6.978519, 4.873698, 11.678912], [3.769407, 0.55498, 11.676897], [5.900795, -1.054323, 11.676426], [8.059976, -2.657707, 11.643007], [4.02942, -1.315662, 9.764324], [8.850996, 5.130603, 9.764404], [5.64296, 0.818622, 9.763458], [5.100981, 4.613916, 9.765297], [1.89653, 0.300581, 9.765615], [5.900585, -1.051688, 7.849407], [5.373207, 2.718241, 7.886382], [4.843195, 6.485816, 7.853261], [6.978858, 4.879106, 7.853845], [3.768699, 0.559761, 7.853534], [5.087652, 4.573773, 6.033039], [1.859631, 0.312201, 6.032364], [4.023836, -1.306287, 5.800733], [8.890281, 5.127144, 6.031101], [5.657787, 0.864029, 6.027315]]}}, {"cell": "Σ5(100) twist boundary with one V", "site": "in place of one Rh, 0.1 Å from site 1, with like sites only 2.46 Å apart, 10 neighbours at 2.34–2.80 Å and the next at 3.52", "energy_from_the_grain_eV": -0.025, "dft_version": "0.2.0", "k_mesh": [4, 4, 2], "energy_eV": -638019.6998725415, "stress_GPa": [[0.9462, -0.0073, -0.3955], [-0.0073, 0.9807, -0.1006], [-0.3955, -0.1006, 0.2497]], "total_site_moment_bohr_magnetons": 0.0, "start_made_by": "relaxation in the learned potential PET-OMat", "start_angstrom": {"symbols": ["Rh", "Rh", "Rh", "Rh", "Rh", "Rh", "Rh", "Rh", "Rh", "Rh", "Rh", "Rh", "Rh", "Rh", "Rh", "Rh", "Rh", "Rh", "Rh", "Rh", "Rh", "Rh", "Rh", "Rh", "Rh", "Rh", "Rh", "Rh", "Rh", "Rh", "Rh", "Rh", "Rh", "Rh", "Rh", "Rh", "Rh", "Rh", "Rh", "Rh", "Rh", "Rh", "Rh", "Rh", "Rh", "Rh", "Rh", "Rh", "Rh", "Rh", "Rh", "Rh", "Rh", "Rh", "Rh", "Rh", "Rh", "Rh", "Rh", "Rh", "Rh", "Rh", "Rh", "Rh", "Rh", "Rh", "Rh", "Rh", "Rh", "Rh", "Rh", "Rh", "Rh", "Rh", "V", "Rh", "Rh", "Rh", "Rh", "Rh", "Rh", "Rh", "Rh", "Rh", "Rh", "Rh", "Rh", "Rh", "Rh", "Rh", "Rh", "Rh", "Rh", "Rh", "Rh", "Rh", "Rh", "Rh", "Rh", "Rh"], "cell": [[8.060381, -2.686794, 0.0], [2.686794, 8.060381, 0.0], [0.0, 0.0, 19.503282]], "positions": [[8.079288, 2.688858, 15.789371], [2.645582, 2.697079, 15.781614], [2.666574, 5.35755, 15.788477], [8.050823, -2.675475, 15.535653], [8.051859, 0.038479, 15.791272], [9.399142, 4.044688, 17.612122], [4.019639, 4.02611, 17.60503], [6.700409, 1.359142, 17.610988], [1.318756, 1.347505, 17.612102], [1.33138, 4.036158, 17.646311], [-0.015343, 0.006231, 0.020902], [8.019309, 0.005546, 0.009317], [8.033474, 2.706076, 0.023489], [2.684588, 2.678593, 0.020594], [2.670938, 5.371234, 0.001731], [1.330371, 1.326724, 1.953179], [1.337533, 4.028942, 1.89573], [9.402414, 4.044167, 1.928802], [4.014891, 4.021456, 1.947308], [6.685906, 1.356164, 1.936442], [2.622357, 2.65762, 3.77754], [2.667393, 5.361122, 3.749472], [5.355131, 2.670061, 3.995392], [8.054814, 0.035554, 3.751185], [8.075317, 2.687556, 3.737169], [2.989328, 6.22815, 13.502269], [7.794597, -0.81015, 13.494045], [7.24453, 2.996116, 13.496414], [9.414068, 1.363291, 13.75259], [3.535934, 2.429646, 13.496996], [7.548832, 1.106264, 11.67695], [1.622073, 2.183817, 11.67625], [9.163753, 3.235062, 11.677748], [3.23358, 4.31518, 11.678224], [5.393255, 2.713038, 11.637721], [9.426456, 1.370578, 9.765913], [3.496012, 2.438385, 9.763126], [2.981148, 6.190076, 9.763163], [7.810131, -0.764982, 9.763385], [7.296247, 2.982996, 9.766246], [3.239497, 4.321632, 7.855712], [8.082721, -2.661716, 7.885328], [7.556057, 1.103793, 7.852054], [1.627405, 2.189409, 7.854041], [9.169048, 3.240356, 7.84814], [7.803489, -0.812397, 6.039082], [7.247359, 2.995494, 6.033373], [9.426028, 1.367067, 5.789014], [3.558886, 2.437948, 6.044973], [3.003484, 6.233204, 6.025861], [2.704838, 0.001754, 15.793371], [8.014294, 5.382706, 15.786606], [5.355978, -0.023194, 15.786781], [5.368569, 2.691637, 15.536368], [5.362434, 5.412093, 15.787453], [4.029023, 1.354946, 17.611943], [6.70591, -1.347212, 17.608607], [4.009913, 6.735841, 17.613153], [6.688295, 4.030867, 17.609579], [4.014553, -1.338527, 17.651447], [5.365089, 2.709742, 0.006046], [5.338377, 5.369105, 0.023544], [2.65721, 0.020813, 0.010315], [8.068083, 5.35851, 0.009916], [5.367258, 0.020495, 0.021658], [6.678018, 4.034255, 1.932524], [3.994743, -1.322831, 1.897779], [3.99989, 1.332992, 1.955274], [6.700491, -1.345311, 1.931481], [4.025303, 6.762913, 1.956385], [8.002257, 5.384773, 3.754889], [5.314996, -0.028367, 3.758096], [8.098978, -2.679675, 3.982622], [5.364058, 5.457143, 3.765121], [2.698342, -0.021263, 3.729706], [5.673359, 0.854433, 13.500814], [5.109511, 4.563405, 13.492308], [1.871265, 0.309942, 13.499389], [4.040868, -1.32468, 13.752865], [8.90954, 5.114945, 13.499422], [4.865747, 6.480244, 11.677701], [7.002536, 4.871778, 11.672698], [3.786795, 0.552652, 11.677583], [5.91935, -1.058423, 11.6783], [8.081122, -2.663778, 11.641078], [4.050726, -1.313989, 9.760849], [8.874619, 5.12735, 9.763206], [5.666531, 0.812216, 9.766169], [5.123016, 4.612241, 9.764441], [1.918922, 0.295834, 9.759439], [5.924691, -1.060298, 7.848262], [5.401986, 2.709079, 7.89875], [4.871939, 6.492653, 7.841437], [7.005386, 4.868853, 7.857944], [3.781808, 0.552904, 7.846198], [5.120333, 4.563225, 6.04731], [1.912544, 0.320186, 5.930864], [4.030179, -1.316695, 5.759272], [8.91711, 5.114989, 6.027674], [5.678742, 0.851397, 6.03439]]}, "relaxed_by_dft_angstrom": {"symbols": ["Rh", "Rh", "Rh", "Rh", "Rh", "Rh", "Rh", "Rh", "Rh", "Rh", "Rh", "Rh", "Rh", "Rh", "Rh", "Rh", "Rh", "Rh", "Rh", "Rh", "Rh", "Rh", "Rh", "Rh", "Rh", "Rh", "Rh", "Rh", "Rh", "Rh", "Rh", "Rh", "Rh", "Rh", "Rh", "Rh", "Rh", "Rh", "Rh", "Rh", "Rh", "Rh", "Rh", "Rh", "Rh", "Rh", "Rh", "Rh", "Rh", "Rh", "Rh", "Rh", "Rh", "Rh", "Rh", "Rh", "Rh", "Rh", "Rh", "Rh", "Rh", "Rh", "Rh", "Rh", "Rh", "Rh", "Rh", "Rh", "Rh", "Rh", "Rh", "Rh", "Rh", "Rh", "V", "Rh", "Rh", "Rh", "Rh", "Rh", "Rh", "Rh", "Rh", "Rh", "Rh", "Rh", "Rh", "Rh", "Rh", "Rh", "Rh", "Rh", "Rh", "Rh", "Rh", "Rh", "Rh", "Rh", "Rh", "Rh"], "cell": [[8.060381, -2.686794, 0.0], [2.686794, 8.060381, 0.0], [0.0, 0.0, 19.503282]], "positions": [[8.071291, 2.689533, 15.790094], [2.640565, 2.69434, 15.78057], [2.660186, 5.356607, 15.788914], [8.045566, -2.675206, 15.542244], [8.039382, 0.036995, 15.791906], [9.394701, 4.041668, 17.609746], [4.012271, 4.025085, 17.60539], [6.689418, 1.362885, 17.608712], [1.311919, 1.346533, 17.612789], [1.318674, 4.032845, 17.641962], [-0.022202, 0.005199, 0.021444], [8.008952, 0.006856, 0.008928], [8.026039, 2.706275, 0.023255], [2.674936, 2.676215, 0.02288], [2.662653, 5.366767, 0.001109], [1.32066, 1.327418, 1.951457], [1.329736, 4.024226, 1.898878], [9.395656, 4.042601, 1.929892], [4.00667, 4.018521, 1.94945], [6.679079, 1.359647, 1.93646], [2.618779, 2.651553, 3.782285], [2.65802, 5.364662, 3.74808], [5.342688, 2.651061, 3.983866], [8.04753, 0.028925, 3.750196], [8.067691, 2.685645, 3.73701], [2.995219, 6.227084, 13.505192], [7.80199, -0.808207, 13.491693], [7.252915, 2.997178, 13.493532], [9.417584, 1.364293, 13.748489], [3.540649, 2.433133, 13.497961], [7.556525, 1.106624, 11.678567], [1.629107, 2.184431, 11.675925], [9.17055, 3.234944, 11.67608], [3.240662, 4.316672, 11.676561], [5.39945, 2.713707, 11.638524], [9.434632, 1.371496, 9.763708], [3.502519, 2.437609, 9.763444], [2.988164, 6.193774, 9.761639], [7.817345, -0.765881, 9.761742], [7.305033, 2.982911, 9.765876], [3.250268, 4.323443, 7.857973], [8.095689, -2.659538, 7.875114], [7.563302, 1.106466, 7.852376], [1.632435, 2.190557, 7.852394], [9.178741, 3.24202, 7.844407], [7.811733, -0.804314, 6.042363], [7.253902, 2.997411, 6.033341], [9.432064, 1.366386, 5.795222], [3.566222, 2.446989, 6.051138], [3.016578, 6.229578, 6.024429], [2.696031, 0.001425, 15.797398], [8.011356, 5.383882, 15.784655], [5.349113, -0.019936, 15.790235], [5.364402, 2.694082, 15.542093], [5.355649, 5.41196, 15.787738], [4.021057, 1.35598, 17.614924], [6.69877, -1.347117, 17.610117], [4.003971, 6.734222, 17.616504], [6.684725, 4.034497, 17.607682], [4.008017, -1.337399, 17.652008], [5.356829, 2.710492, 0.009009], [5.331988, 5.367599, 0.025767], [2.652119, 0.02165, 0.016766], [8.061699, 5.356426, 0.010016], [5.359398, 0.020467, 0.02589], [6.6702, 4.039171, 1.937924], [3.985964, -1.327011, 1.899407], [3.997391, 1.333209, 1.960555], [6.690917, -1.348681, 1.929581], [4.011063, 6.758678, 1.950544], [7.982913, 5.38655, 3.761839], [5.306059, -0.027741, 3.75706], [8.092636, -2.681091, 3.969159], [5.346321, 5.475066, 3.774768], [2.671292, -0.036657, 3.717333], [5.681009, 0.853577, 13.503542], [5.118353, 4.565132, 13.490174], [1.879801, 0.310332, 13.499342], [4.046644, -1.325172, 13.749506], [8.914734, 5.115473, 13.500642], [4.871271, 6.48063, 11.676715], [7.008735, 4.87245, 11.67047], [3.792803, 0.553307, 11.678393], [5.925525, -1.056979, 11.677828], [8.086848, -2.663158, 11.643465], [4.058158, -1.312775, 9.760975], [8.881328, 5.127394, 9.762593], [5.67441, 0.811112, 9.767051], [5.129957, 4.612367, 9.763331], [1.924752, 0.297279, 9.75949], [5.934227, -1.063569, 7.847929], [5.409129, 2.709128, 7.901008], [4.882006, 6.498852, 7.836116], [7.011754, 4.870841, 7.856441], [3.792465, 0.554809, 7.845086], [5.130878, 4.558907, 6.050359], [1.942473, 0.32256, 5.9104], [4.048697, -1.324534, 5.781178], [8.933709, 5.117401, 6.020201], [5.688305, 0.853354, 6.032426]]}}, {"cell": "Σ5(100) twist boundary with one V", "site": "in place of one Rh, 0.0 Å from site 4, 12 neighbours at 2.64–2.65 Å and the next at 3.78", "energy_from_the_grain_eV": 0.175, "dft_version": "0.2.0", "k_mesh": [4, 4, 2], "energy_eV": -638019.5012771413, "stress_GPa": [[0.9996, 0.0, -0.0], [0.0, 0.9996, -0.0], [-0.0, -0.0, -0.0081]], "total_site_moment_bohr_magnetons": 0.0, "start_made_by": "relaxation in the learned potential PET-OMat", "start_angstrom": {"symbols": ["Rh", "Rh", "Rh", "Rh", "Rh", "Rh", "Rh", "Rh", "Rh", "Rh", "Rh", "Rh", "Rh", "Rh", "Rh", "Rh", "Rh", "Rh", "Rh", "Rh", "Rh", "Rh", "Rh", "Rh", "Rh", "Rh", "Rh", "Rh", "Rh", "Rh", "Rh", "Rh", "Rh", "Rh", "Rh", "Rh", "Rh", "Rh", "Rh", "Rh", "Rh", "Rh", "Rh", "Rh", "Rh", "Rh", "Rh", "Rh", "Rh", "Rh", "Rh", "Rh", "Rh", "Rh", "Rh", "Rh", "Rh", "Rh", "Rh", "Rh", "V", "Rh", "Rh", "Rh", "Rh", "Rh", "Rh", "Rh", "Rh", "Rh", "Rh", "Rh", "Rh", "Rh", "Rh", "Rh", "Rh", "Rh", "Rh", "Rh", "Rh", "Rh", "Rh", "Rh", "Rh", "Rh", "Rh", "Rh", "Rh", "Rh", "Rh", "Rh", "Rh", "Rh", "Rh", "Rh", "Rh", "Rh", "Rh", "Rh"], "cell": [[8.060381, -2.686794, 0.0], [2.686794, 8.060381, 0.0], [0.0, 0.0, 19.503282]], "positions": [[8.089508, 2.697467, 15.793644], [2.663396, 2.707126, 15.793644], [2.68093, 5.365802, 15.780796], [8.063245, -2.671292, 15.527829], [8.071974, 0.03879, 15.780796], [9.417863, 4.044141, 17.606715], [4.054521, 4.014536, 17.626781], [6.698384, 1.390055, 17.626781], [1.335042, 1.36045, 17.606715], [1.346261, 4.045693, 17.64688], [0.002864, 0.015502, 0.015311], [8.032617, 0.007164, 0.015311], [8.023297, 2.715705, 0.015311], [2.729607, 2.688887, 0.015311], [2.720287, 5.397427, 0.015311], [1.335042, 1.36045, 1.927191], [1.346261, 4.045693, 1.887025], [9.417863, 4.044141, 1.927191], [4.054521, 4.014536, 1.907125], [6.698384, 1.390055, 1.907125], [2.663396, 2.707126, 3.74026], [2.68093, 5.365802, 3.753109], [5.376452, 2.702296, 3.996863], [8.071974, 0.03879, 3.753109], [8.089508, 2.697467, 3.74026], [2.970259, 6.221036, 13.495504], [7.782644, -0.816445, 13.495504], [7.23131, 2.988534, 13.503395], [9.406642, 1.358899, 13.751336], [3.521593, 2.416057, 13.503395], [7.536651, 1.099359, 11.680229], [1.609708, 2.173312, 11.678886], [9.143196, 3.23128, 11.678886], [3.216254, 4.305232, 11.680229], [5.376452, 2.702296, 11.644321], [9.406642, 1.358899, 9.766952], [3.479736, 2.429949, 9.766952], [2.96107, 6.175953, 9.766952], [7.791833, -0.771361, 9.766952], [7.273168, 2.974642, 9.766952], [3.216254, 4.305232, 7.853677], [8.063245, -2.671292, 7.896665], [7.536651, 1.099359, 7.853677], [1.609708, 2.173312, 7.855019], [9.143196, 3.23128, 7.855019], [7.782644, -0.816445, 6.0384], [7.23131, 2.988534, 6.03051], [9.406642, 1.358899, 5.78257], [3.521593, 2.416057, 6.03051], [2.970259, 6.221036, 6.0384], [2.712946, 0.006774, 15.780796], [8.039957, 5.397817, 15.780796], [5.371623, -0.01076, 15.793644], [5.376452, 2.702296, 15.537042], [5.381282, 5.415352, 15.793644], [4.064212, 1.380365, 17.626781], [6.718297, -1.339114, 17.606715], [4.034606, 6.743705, 17.606715], [6.688691, 4.024227, 17.626781], [4.033055, -1.327895, 17.64688], [5.376452, 2.702296, 0.015311], [5.363043, 5.349141, 0.015311], [2.681321, 0.046131, 0.015311], [8.071584, 5.358461, 0.015311], [5.389861, 0.055451, 0.015311], [6.688691, 4.024227, 1.907125], [4.033055, -1.327895, 1.887025], [4.064212, 1.380365, 1.907125], [6.718297, -1.339114, 1.927191], [4.034606, 6.743705, 1.927191], [8.039957, 5.397817, 3.753109], [5.371623, -0.01076, 3.74026], [8.063245, -2.671292, 4.006077], [5.381282, 5.415352, 3.74026], [2.712946, 0.006774, 3.753109], [5.66269, 0.847438, 13.503395], [5.090215, 4.557154, 13.503395], [1.857712, 0.296104, 13.495504], [4.033055, -1.327895, 13.751336], [8.895193, 5.108488, 13.495504], [4.847468, 6.469039, 11.678886], [6.97939, 4.862494, 11.680229], [3.773515, 0.542097, 11.680229], [5.905436, -1.064448, 11.678886], [8.063245, -2.671292, 11.637239], [4.033055, -1.327895, 9.766952], [8.850109, 5.117677, 9.766952], [5.648799, 0.805581, 9.766952], [5.104106, 4.599011, 9.766952], [1.902795, 0.286914, 9.766952], [5.905436, -1.064448, 7.855019], [5.376452, 2.702296, 7.889584], [4.847468, 6.469039, 7.855019], [6.97939, 4.862494, 7.853677], [3.773515, 0.542097, 7.853677], [5.090215, 4.557154, 6.03051], [1.857712, 0.296104, 6.0384], [4.033055, -1.327895, 5.78257], [8.895193, 5.108488, 6.0384], [5.66269, 0.847438, 6.03051]]}, "relaxed_by_dft_angstrom": {"symbols": ["Rh", "Rh", "Rh", "Rh", "Rh", "Rh", "Rh", "Rh", "Rh", "Rh", "Rh", "Rh", "Rh", "Rh", "Rh", "Rh", "Rh", "Rh", "Rh", "Rh", "Rh", "Rh", "Rh", "Rh", "Rh", "Rh", "Rh", "Rh", "Rh", "Rh", "Rh", "Rh", "Rh", "Rh", "Rh", "Rh", "Rh", "Rh", "Rh", "Rh", "Rh", "Rh", "Rh", "Rh", "Rh", "Rh", "Rh", "Rh", "Rh", "Rh", "Rh", "Rh", "Rh", "Rh", "Rh", "Rh", "Rh", "Rh", "Rh", "Rh", "V", "Rh", "Rh", "Rh", "Rh", "Rh", "Rh", "Rh", "Rh", "Rh", "Rh", "Rh", "Rh", "Rh", "Rh", "Rh", "Rh", "Rh", "Rh", "Rh", "Rh", "Rh", "Rh", "Rh", "Rh", "Rh", "Rh", "Rh", "Rh", "Rh", "Rh", "Rh", "Rh", "Rh", "Rh", "Rh", "Rh", "Rh", "Rh", "Rh"], "cell": [[8.060381, -2.686794, 0.0], [2.686794, 8.060381, 0.0], [0.0, 0.0, 19.503282]], "positions": [[8.091634, 2.697644, 15.795118], [2.66127, 2.706948, 15.795118], [2.679737, 5.363922, 15.779696], [8.063246, -2.671292, 15.533795], [8.073167, 0.040669, 15.779696], [9.420359, 4.041717, 17.608499], [4.058635, 4.015829, 17.626236], [6.694269, 1.388762, 17.626236], [1.332545, 1.362874, 17.608499], [1.346262, 4.045693, 17.650072], [0.002864, 0.015502, 0.015311], [8.025198, 0.009797, 0.015311], [8.020685, 2.709914, 0.015311], [2.732219, 2.694677, 0.015311], [2.727706, 5.394795, 0.015311], [1.332545, 1.362874, 1.925406], [1.346262, 4.045693, 1.883833], [9.420359, 4.041717, 1.925406], [4.058635, 4.015829, 1.907669], [6.694269, 1.388762, 1.907669], [2.66127, 2.706948, 3.738787], [2.679737, 5.363922, 3.754209], [5.376452, 2.702296, 3.98953], [8.073167, 0.040669, 3.754209], [8.091634, 2.697644, 3.738787], [2.970408, 6.220708, 13.495486], [7.782496, -0.816117, 13.495486], [7.233259, 2.987199, 13.504905], [9.406642, 1.358899, 13.747362], [3.519645, 2.417393, 13.504905], [7.535989, 1.099495, 11.68032], [1.60917, 2.172554, 11.679602], [9.143734, 3.232038, 11.679602], [3.216915, 4.305096, 11.68032], [5.376452, 2.702296, 11.647263], [9.406642, 1.358899, 9.766952], [3.480622, 2.42974, 9.766952], [2.962154, 6.175697, 9.766952], [7.79075, -0.771105, 9.766952], [7.272282, 2.974851, 9.766952], [3.216915, 4.305096, 7.853585], [8.063246, -2.671292, 7.897253], [7.535989, 1.099495, 7.853585], [1.60917, 2.172554, 7.854303], [9.143734, 3.232038, 7.854303], [7.782496, -0.816117, 6.038419], [7.233259, 2.987199, 6.029], [9.406642, 1.358899, 5.786543], [3.519645, 2.417393, 6.029], [2.970408, 6.220708, 6.038419], [2.714826, 0.005581, 15.779696], [8.038078, 5.399011, 15.779696], [5.3718, -0.012886, 15.795118], [5.376452, 2.702296, 15.544375], [5.381104, 5.417478, 15.795118], [4.062918, 1.384479, 17.626236], [6.715874, -1.341612, 17.608499], [4.03703, 6.746203, 17.608499], [6.689986, 4.020112, 17.626236], [4.033055, -1.327895, 17.650072], [5.376452, 2.702296, 0.015311], [5.368834, 5.346528, 0.015311], [2.683953, 0.05355, 0.015311], [8.068951, 5.351041, 0.015311], [5.38407, 0.058063, 0.015311], [6.689986, 4.020112, 1.907669], [4.033055, -1.327895, 1.883833], [4.062918, 1.384479, 1.907669], [6.715874, -1.341612, 1.925406], [4.03703, 6.746203, 1.925406], [8.038078, 5.399011, 3.754209], [5.3718, -0.012886, 3.738787], [8.063246, -2.671292, 4.00011], [5.381104, 5.417478, 3.738787], [2.714826, 0.005581, 3.754209], [5.661355, 0.845488, 13.504905], [5.091549, 4.559103, 13.504905], [1.858039, 0.296251, 13.495486], [4.033055, -1.327895, 13.747362], [8.894865, 5.10834, 13.495486], [4.84671, 6.469577, 11.679602], [6.979253, 4.861833, 11.68032], [3.773651, 0.542758, 11.68032], [5.906194, -1.064986, 11.679602], [8.063246, -2.671292, 11.636652], [4.033055, -1.327895, 9.766952], [8.849853, 5.116593, 9.766952], [5.649008, 0.806466, 9.766952], [5.103896, 4.598125, 9.766952], [1.903051, 0.287998, 9.766952], [5.906194, -1.064986, 7.854303], [5.376452, 2.702296, 7.886642], [4.84671, 6.469577, 7.854303], [6.979253, 4.861833, 7.853585], [3.773651, 0.542758, 7.853585], [5.091549, 4.559103, 6.029], [1.858039, 0.296251, 6.038419], [4.033055, -1.327895, 5.786543], [8.894865, 5.10834, 6.038419], [5.661355, 0.845488, 6.029]]}}], "run_times": ["r²SCAN equation of state in the DFT code (1 atoms): 7 s on 16 vCPUs (AMD EPYC).", "vibrations with the learned potential PET-OMat (108 atoms): 112 s on 16 vCPUs (AMD EPYC).", "search for sites, and vibrations, with the learned potential PET-OMat, 4 runs (88 to 108 atoms): 105 to 260 s each on 16 vCPUs (AMD EPYC).", "r²SCAN relaxation, 5 runs (88 to 108 atoms): 40 to 796 s each on 16 vCPUs (AMD EPYC).", "r²SCAN relaxation, 9 runs (88 to 108 atoms): 730 to 4,984 s each on 60 vCPUs (AMD EPYC, Intel Xeon).", "search for the boundary's structure with the learned potential PET-OMat, 3 runs (88 to 100 atoms): 59 to 96 s each on 16 vCPUs (AMD EPYC)."]}